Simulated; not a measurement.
{"material": "Cu in Co at 650 K", "family": "solutes at the grain boundaries of liners, plugs and other chip metals", "design": {"metal": "Co", "solute": "Cu", "kelvin": 650}, "subject": "A solute's segregation to high-angle grain boundaries of a metal", "method": "The DFT code: r²SCAN with PAW at 420 eV and Gaussian smearing of 0.2 eV, extrapolated to none, with spin where the host is Co, and a starting spin on solutes that may keep one. One solute lies in a crystal of 96 to 128 atoms, or at one of three high-angle boundaries in a periodic bicrystal of 80 to 112. The learned potential PET-OMat (or PET-MAD, for Ti, and for O and F in Co, Mo and W) picks up to four sites at each, and DFT relaxes them. The boundaries' widths, the harmonic vibrations and the thermal expansion come from such a potential. White and Coghlan's isotherm combines the sites. Each energy is corrected, from DFT's stress, for the strain that the cell would release if the grain could swell or the boundary widen. The boundary's stiffness is the potential's.", "check_against_measurements": {"summary": "No usable free energy of one solute was found measured in any of these metals, so the checks are on others. On fourteen pairs in Cu, Ni, Al, Pt and Nb, the change between two solutes was 0.28 eV off, against 0.46 for predicting no change, and on ten in Fe it was 0.55 against 0.35, mostly since P and S were 1.1 and 0.7 eV too strong, with nearly every large change in the right direction. The measured values were about 0.6 of ours, so the error grows with the strength. Four pairs in hcp metals were checked, which is too few for a verdict. Ca and Y in Mg (−0.37 and −0.25 eV) were near the −0.32 and −0.27 that we derived from single boundaries' profiles (Mouhib 2024, whose own value from the peak is about −0.16, and Robson 2016). Co and Cr in Zr were too strong by 1.2 and 0.5 eV, against tracer diffusion's −0.07 and 0 (Corvalán Moya 2007), and the cause is unchecked. In an as-grown Ru film, which needn't be at equilibrium, one impurity that segregates in our calculation wasn't enriched at the boundaries (Wang and co-workers). Nothing checks the deepest site or the added volume, and the clean boundaries' energies, which the reports print, failed a check against hot metals, by threefold in W and Mo.", "properties": {"free energy of segregation to the boundaries": {"bar": "unchecked", "least_change_taken_as_resolved": "0.7 eV"}}, "failed": {"a clean boundary's energy": "an error in a change of 0.60 in the logarithm, against a bar of 0.30 and 0.50 for predicting no change"}}, "limits": "Three ordered boundaries stand for a polycrystal's. The sites fill independently, so solutes neither attract nor repel one another, beyond their own images 5 to 10 Å away. Whether the solute would dissolve or precipitate isn't tested. A site is set aside if the boundary rebuilds around it and stays so without the solute. In the small cell one grain can slide about 1 Å towards a solute. Such sites are kept, and their number is rough. A solute with no preference comes out near −0.05 eV, since the sites that are counted can make several monolayers. The boundaries in Ti, hcp Co and Au include twins or other boundaries of low energy, since some that are more general rebuild in the potential. r²SCAN in the DFT code gives hcp Co a fault of −75 mJ/m², against a measured 27 (Korner 1983), and magnetises Pd, which is held nonmagnetic here. The causes are unchecked. A solute with spin starts from one state in each cell, and no lower one is sought. In test cells of non-magnetic metals, of which only Cu's had a grain boundary, other starts lowered none by more than 0.13 eV, except Co in Au (0.7 eV). At the twist boundaries of Ti and hcp Co, the k-mesh lacks some of the cell's symmetry along its long axis, which the DFT code may warn of. The effect wasn't measured.", "values": [{"property": "volume that one dissolved atom adds", "value": 0.328, "unit": "Å³"}, {"property": "free energy of segregation to the boundaries", "value": -0.177, "unit": "eV"}, {"property": "segregation energy at the deepest site that was calculated", "value": -0.308, "unit": "eV"}], "free_energy_of_segregation_eV_by_kelvin": {"400": -0.189, "500": -0.182, "600": -0.178, "700": -0.176, "800": -0.175, "900": -0.175}, "report": "Co is fcc here, with a = 3.514 Å and a bulk modulus of 210 GPa, and is ferromagnetic, with 1.95 µB an atom.\nIn the grain, Cu (in place of one Co, 12 neighbours at 2.50 Å and the next at 3.51) changes the volume by +0.33 Å³, or +3% of one Co atom's. The learned potential PET-OMat relaxed that cell, and r²SCAN relaxed it further.\nThe energy to move one Cu from the grain to each site, without vibrations, so that a negative one attracts it. The learned potential PET-OMat picked and first relaxed these sites, and r²SCAN in the DFT code relaxed them further wherever its forces asked for that. A site's number names a place in that clean boundary, and is the same for every solute in this metal. Its count can take in other sites that are nearly alike.\n  Σ5(210) tilt, clean 1.48 J/m² at 0 K:\n    -0.31 eV, counted as 7.2 sites/nm² (in place of one Co, 0.0 Å from site 3, 12 neighbours at 2.56–2.63 Å and the next at 3.49)\n    -0.16 eV, counted as 14.5 sites/nm² (in place of one Co, 0.0 Å from site 2, 11 neighbours at 2.43–2.60 Å and the next at 3.26)\n    -0.03 eV, counted as 14.5 sites/nm² (in place of one Co, 0.0 Å from site 5, 12 neighbours at 2.39–2.56 Å and the next at 3.44)\n  Σ5(310) tilt, clean 1.42 J/m² at 0 K:\n    -0.29 eV, counted as 5.1 sites/nm² (in place of one Co, 0.0 Å from site 2, 14 neighbours at 2.54–2.80 Å and the next at 3.51)\n    -0.09 eV, counted as 10.2 sites/nm² (in place of one Co, 0.0 Å from site 7, with like sites only 2.49 Å apart, 12 neighbours at 2.48–2.51 Å and the next at 3.29)\n    -0.08 eV, counted as 10.2 sites/nm² (in place of one Co, 0.0 Å from site 5, 12 neighbours at 2.39–2.98 Å and the next at 3.45)\n  Σ5(100) twist, clean 1.22 J/m² at 0 K:\n    -0.22 eV, counted as 6.5 sites/nm² (in place of one Co, with the grains slid, 12 neighbours at 2.55–2.58 Å and the next at 3.45)\n    -0.02 eV, counted as 19.4 sites/nm² (in place of one Co, 0.1 Å from site 6, with like sites only 2.45 Å apart, 12 neighbours at 2.44–2.56 Å and the next at 3.46)\nTo the three boundaries together, at 650 K and a quarter of a monolayer, the free energy of segregation is -0.18 eV. It would be -0.20 without the vibrations and thermal expansion, which are the learned potential's, on the structures that it relaxed.", "cells": [{"cell": "clean grain", "dft_version": "0.2.0", "k_mesh": [6, 6, 6], "energy_eV": -554207.6411889852, "stress_GPa": [[0.1289, 0.0, -0.0], [0.0, 0.1289, 0.0], [-0.0, 0.0, 0.1289]], "total_site_moment_bohr_magnetons": 210.28, "start_made_by": "the ideal lattice", "start_angstrom": {"symbols": ["Co", "Co", "Co", "Co", "Co", "Co", "Co", "Co", "Co", "Co", "Co", "Co", "Co", "Co", "Co", "Co", "Co", "Co", "Co", "Co", "Co", "Co", "Co", "Co", "Co", "Co", "Co", "Co", "Co", "Co", "Co", "Co", "Co", "Co", "Co", "Co", "Co", "Co", "Co", "Co", "Co", "Co", "Co", "Co", "Co", "Co", "Co", "Co", "Co", "Co", "Co", "Co", "Co", "Co", "Co", "Co", "Co", "Co", "Co", "Co", "Co", "Co", "Co", "Co", "Co", "Co", "Co", "Co", "Co", "Co", "Co", "Co", "Co", "Co", "Co", "Co", "Co", "Co", "Co", "Co", "Co", "Co", "Co", "Co", "Co", "Co", "Co", "Co", "Co", "Co", "Co", "Co", "Co", "Co", "Co", "Co", "Co", "Co", "Co", "Co", "Co", "Co", "Co", "Co", "Co", "Co", "Co", "Co"], "cell": [[10.5414, 0.0, 0.0], [0.0, 10.5414, 0.0], [0.0, 0.0, 10.5414]], "positions": [[0.0, 0.0, 0.0], [0.0, 1.7569, 1.7569], [1.7569, 0.0, 1.7569], [1.7569, 1.7569, 0.0], [0.0, 0.0, 3.5138], [0.0, 1.7569, 5.2707], [1.7569, 0.0, 5.2707], [1.7569, 1.7569, 3.5138], [0.0, 0.0, 7.0276], [0.0, 1.7569, 8.7845], [1.7569, 0.0, 8.7845], [1.7569, 1.7569, 7.0276], [0.0, 3.5138, 0.0], [0.0, 5.2707, 1.7569], [1.7569, 3.5138, 1.7569], [1.7569, 5.2707, 0.0], [0.0, 3.5138, 3.5138], [0.0, 5.2707, 5.2707], [1.7569, 3.5138, 5.2707], [1.7569, 5.2707, 3.5138], [0.0, 3.5138, 7.0276], [0.0, 5.2707, 8.7845], [1.7569, 3.5138, 8.7845], [1.7569, 5.2707, 7.0276], [0.0, 7.0276, 0.0], [0.0, 8.7845, 1.7569], [1.7569, 7.0276, 1.7569], [1.7569, 8.7845, 0.0], [0.0, 7.0276, 3.5138], [0.0, 8.7845, 5.2707], [1.7569, 7.0276, 5.2707], [1.7569, 8.7845, 3.5138], [0.0, 7.0276, 7.0276], [0.0, 8.7845, 8.7845], [1.7569, 7.0276, 8.7845], [1.7569, 8.7845, 7.0276], [3.5138, 0.0, 0.0], [3.5138, 1.7569, 1.7569], [5.2707, 0.0, 1.7569], [5.2707, 1.7569, 0.0], [3.5138, 0.0, 3.5138], [3.5138, 1.7569, 5.2707], [5.2707, 0.0, 5.2707], [5.2707, 1.7569, 3.5138], [3.5138, 0.0, 7.0276], [3.5138, 1.7569, 8.7845], [5.2707, 0.0, 8.7845], [5.2707, 1.7569, 7.0276], [3.5138, 3.5138, 0.0], [3.5138, 5.2707, 1.7569], [5.2707, 3.5138, 1.7569], [5.2707, 5.2707, 0.0], [3.5138, 3.5138, 3.5138], [3.5138, 5.2707, 5.2707], [5.2707, 3.5138, 5.2707], [5.2707, 5.2707, 3.5138], [3.5138, 3.5138, 7.0276], [3.5138, 5.2707, 8.7845], [5.2707, 3.5138, 8.7845], [5.2707, 5.2707, 7.0276], [3.5138, 7.0276, 0.0], [3.5138, 8.7845, 1.7569], [5.2707, 7.0276, 1.7569], [5.2707, 8.7845, 0.0], [3.5138, 7.0276, 3.5138], [3.5138, 8.7845, 5.2707], [5.2707, 7.0276, 5.2707], [5.2707, 8.7845, 3.5138], [3.5138, 7.0276, 7.0276], [3.5138, 8.7845, 8.7845], [5.2707, 7.0276, 8.7845], [5.2707, 8.7845, 7.0276], [7.0276, 0.0, 0.0], [7.0276, 1.7569, 1.7569], [8.7845, 0.0, 1.7569], [8.7845, 1.7569, 0.0], [7.0276, 0.0, 3.5138], [7.0276, 1.7569, 5.2707], [8.7845, 0.0, 5.2707], [8.7845, 1.7569, 3.5138], [7.0276, 0.0, 7.0276], [7.0276, 1.7569, 8.7845], [8.7845, 0.0, 8.7845], [8.7845, 1.7569, 7.0276], [7.0276, 3.5138, 0.0], [7.0276, 5.2707, 1.7569], [8.7845, 3.5138, 1.7569], [8.7845, 5.2707, 0.0], [7.0276, 3.5138, 3.5138], [7.0276, 5.2707, 5.2707], [8.7845, 3.5138, 5.2707], [8.7845, 5.2707, 3.5138], [7.0276, 3.5138, 7.0276], [7.0276, 5.2707, 8.7845], [8.7845, 3.5138, 8.7845], [8.7845, 5.2707, 7.0276], [7.0276, 7.0276, 0.0], [7.0276, 8.7845, 1.7569], [8.7845, 7.0276, 1.7569], [8.7845, 8.7845, 0.0], [7.0276, 7.0276, 3.5138], [7.0276, 8.7845, 5.2707], [8.7845, 7.0276, 5.2707], [8.7845, 8.7845, 3.5138], [7.0276, 7.0276, 7.0276], [7.0276, 8.7845, 8.7845], [8.7845, 7.0276, 8.7845], [8.7845, 8.7845, 7.0276]]}, "relaxed_by_dft_angstrom": {"symbols": ["Co", "Co", "Co", "Co", "Co", "Co", "Co", "Co", "Co", "Co", "Co", "Co", "Co", "Co", "Co", "Co", "Co", "Co", "Co", "Co", "Co", "Co", "Co", "Co", "Co", "Co", "Co", "Co", "Co", "Co", "Co", "Co", "Co", "Co", "Co", "Co", "Co", "Co", "Co", "Co", "Co", "Co", "Co", "Co", "Co", "Co", "Co", "Co", "Co", "Co", "Co", "Co", "Co", "Co", "Co", "Co", "Co", "Co", "Co", "Co", "Co", "Co", "Co", "Co", "Co", "Co", "Co", "Co", "Co", "Co", "Co", "Co", "Co", "Co", "Co", "Co", "Co", "Co", "Co", "Co", "Co", "Co", "Co", "Co", "Co", "Co", "Co", "Co", "Co", "Co", "Co", "Co", "Co", "Co", "Co", "Co", "Co", "Co", "Co", "Co", "Co", "Co", "Co", "Co", "Co", "Co", "Co", "Co"], "cell": [[10.5414, 0.0, 0.0], [0.0, 10.5414, 0.0], [0.0, 0.0, 10.5414]], "positions": [[0.0, 0.0, 0.0], [0.0, 1.7569, 1.7569], [1.7569, 0.0, 1.7569], [1.7569, 1.7569, 0.0], [0.0, 0.0, 3.5138], [0.0, 1.7569, 5.2707], [1.7569, 0.0, 5.2707], [1.7569, 1.7569, 3.5138], [0.0, 0.0, 7.0276], [0.0, 1.7569, 8.7845], [1.7569, 0.0, 8.7845], [1.7569, 1.7569, 7.0276], [0.0, 3.5138, 0.0], [0.0, 5.2707, 1.7569], [1.7569, 3.5138, 1.7569], [1.7569, 5.2707, 0.0], [0.0, 3.5138, 3.5138], [0.0, 5.2707, 5.2707], [1.7569, 3.5138, 5.2707], [1.7569, 5.2707, 3.5138], [0.0, 3.5138, 7.0276], [0.0, 5.2707, 8.7845], [1.7569, 3.5138, 8.7845], [1.7569, 5.2707, 7.0276], [0.0, 7.0276, 0.0], [0.0, 8.7845, 1.7569], [1.7569, 7.0276, 1.7569], [1.7569, 8.7845, 0.0], [0.0, 7.0276, 3.5138], [0.0, 8.7845, 5.2707], [1.7569, 7.0276, 5.2707], [1.7569, 8.7845, 3.5138], [0.0, 7.0276, 7.0276], [0.0, 8.7845, 8.7845], [1.7569, 7.0276, 8.7845], [1.7569, 8.7845, 7.0276], [3.5138, 0.0, 0.0], [3.5138, 1.7569, 1.7569], [5.2707, 0.0, 1.7569], [5.2707, 1.7569, 0.0], [3.5138, 0.0, 3.5138], [3.5138, 1.7569, 5.2707], [5.2707, 0.0, 5.2707], [5.2707, 1.7569, 3.5138], [3.5138, 0.0, 7.0276], [3.5138, 1.7569, 8.7845], [5.2707, 0.0, 8.7845], [5.2707, 1.7569, 7.0276], [3.5138, 3.5138, 0.0], [3.5138, 5.2707, 1.7569], [5.2707, 3.5138, 1.7569], [5.2707, 5.2707, 0.0], [3.5138, 3.5138, 3.5138], [3.5138, 5.2707, 5.2707], [5.2707, 3.5138, 5.2707], [5.2707, 5.2707, 3.5138], [3.5138, 3.5138, 7.0276], [3.5138, 5.2707, 8.7845], [5.2707, 3.5138, 8.7845], [5.2707, 5.2707, 7.0276], [3.5138, 7.0276, 0.0], [3.5138, 8.7845, 1.7569], [5.2707, 7.0276, 1.7569], [5.2707, 8.7845, 0.0], [3.5138, 7.0276, 3.5138], [3.5138, 8.7845, 5.2707], [5.2707, 7.0276, 5.2707], [5.2707, 8.7845, 3.5138], [3.5138, 7.0276, 7.0276], [3.5138, 8.7845, 8.7845], [5.2707, 7.0276, 8.7845], [5.2707, 8.7845, 7.0276], [7.0276, 0.0, 0.0], [7.0276, 1.7569, 1.7569], [8.7845, 0.0, 1.7569], [8.7845, 1.7569, 0.0], [7.0276, 0.0, 3.5138], [7.0276, 1.7569, 5.2707], [8.7845, 0.0, 5.2707], [8.7845, 1.7569, 3.5138], [7.0276, 0.0, 7.0276], [7.0276, 1.7569, 8.7845], [8.7845, 0.0, 8.7845], [8.7845, 1.7569, 7.0276], [7.0276, 3.5138, 0.0], [7.0276, 5.2707, 1.7569], [8.7845, 3.5138, 1.7569], [8.7845, 5.2707, 0.0], [7.0276, 3.5138, 3.5138], [7.0276, 5.2707, 5.2707], [8.7845, 3.5138, 5.2707], [8.7845, 5.2707, 3.5138], [7.0276, 3.5138, 7.0276], [7.0276, 5.2707, 8.7845], [8.7845, 3.5138, 8.7845], [8.7845, 5.2707, 7.0276], [7.0276, 7.0276, 0.0], [7.0276, 8.7845, 1.7569], [8.7845, 7.0276, 1.7569], [8.7845, 8.7845, 0.0], [7.0276, 7.0276, 3.5138], [7.0276, 8.7845, 5.2707], [8.7845, 7.0276, 5.2707], [8.7845, 8.7845, 3.5138], [7.0276, 7.0276, 7.0276], [7.0276, 8.7845, 8.7845], [8.7845, 7.0276, 8.7845], [8.7845, 8.7845, 7.0276]]}}, {"cell": "grain with one Cu", "site": "in place of one Co, 12 neighbours at 2.50 Å and the next at 3.51", "energy_from_the_grain_eV": 0.0, "dft_version": "0.2.0", "k_mesh": [6, 6, 6], "energy_eV": -555706.8270640783, "stress_GPa": [[0.0702, -0.0, -0.0], [-0.0, 0.0702, 0.0], [-0.0, 0.0, 0.0702]], "total_site_moment_bohr_magnetons": 208.3, "start_made_by": "relaxation in the learned potential PET-OMat", "start_angstrom": {"symbols": ["Cu", "Co", "Co", "Co", "Co", "Co", "Co", "Co", "Co", "Co", "Co", "Co", "Co", "Co", "Co", "Co", "Co", "Co", "Co", "Co", "Co", "Co", "Co", "Co", "Co", "Co", "Co", "Co", "Co", "Co", "Co", "Co", "Co", "Co", "Co", "Co", "Co", "Co", "Co", "Co", "Co", "Co", "Co", "Co", "Co", "Co", "Co", "Co", "Co", "Co", "Co", "Co", "Co", "Co", "Co", "Co", "Co", "Co", "Co", "Co", "Co", "Co", "Co", "Co", "Co", "Co", "Co", "Co", "Co", "Co", "Co", "Co", "Co", "Co", "Co", "Co", "Co", "Co", "Co", "Co", "Co", "Co", "Co", "Co", "Co", "Co", "Co", "Co", "Co", "Co", "Co", "Co", "Co", "Co", "Co", "Co", "Co", "Co", "Co", "Co", "Co", "Co", "Co", "Co", "Co", "Co", "Co", "Co"], "cell": [[10.5414, 0.0, 0.0], [0.0, 10.5414, 0.0], [0.0, 0.0, 10.5414]], "positions": [[0.001141, 0.002503, 0.005775], [0.001141, 1.777334, 1.780606], [1.775972, 0.002503, 1.780606], [1.775972, 1.777334, 0.005775], [0.001141, 0.002503, 3.514331], [0.001141, 1.757462, 5.276475], [1.756101, 0.002503, 5.276475], [1.759868, 1.761229, 3.522462], [0.001141, 0.002503, 7.038619], [0.001141, 1.777334, 8.772344], [1.775972, 0.002503, 8.772344], [1.759868, 1.761229, 7.030488], [0.001141, 3.511059, 0.005775], [0.001141, 5.273203, 1.760734], [1.759868, 3.51919, 1.764501], [1.756101, 5.273203, 0.005775], [0.001141, 3.515376, 3.518648], [0.001141, 5.273203, 5.276475], [1.757725, 3.517105, 5.276475], [1.757725, 5.273203, 3.520377], [0.001141, 3.515376, 7.034302], [0.001141, 5.273203, 8.792216], [1.759868, 3.51919, 8.788449], [1.757725, 5.273203, 7.032573], [0.001141, 7.035347, 0.005775], [0.001141, 8.769072, 1.780606], [1.759868, 7.027216, 1.764501], [1.775972, 8.769072, 0.005775], [0.001141, 7.03103, 3.518648], [0.001141, 8.788944, 5.276475], [1.757725, 7.029301, 5.276475], [1.759868, 8.785177, 3.522462], [0.001141, 7.03103, 7.034302], [0.001141, 8.769072, 8.772344], [1.759868, 7.027216, 8.788449], [1.759868, 8.785177, 7.030488], [3.509697, 0.002503, 0.005775], [3.517828, 1.761229, 1.764501], [5.271841, 0.002503, 1.760734], [5.271841, 1.757462, 0.005775], [3.514014, 0.002503, 3.518648], [3.515743, 1.759087, 5.276475], [5.271841, 0.002503, 5.276475], [5.271841, 1.759087, 3.520377], [3.514014, 0.002503, 7.034302], [3.517828, 1.761229, 8.788449], [5.271841, 0.002503, 8.792216], [5.271841, 1.759087, 7.032573], [3.514014, 3.515376, 0.005775], [3.515743, 5.273203, 1.762359], [5.271841, 3.517105, 1.762359], [5.271841, 5.273203, 0.005775], [3.515884, 3.517246, 3.520518], [3.515008, 5.273203, 5.276475], [5.271841, 3.51637, 5.276475], [5.271841, 5.273203, 3.519642], [3.515884, 3.517246, 7.032432], [3.515743, 5.273203, 8.790591], [5.271841, 3.517105, 8.790591], [5.271841, 5.273203, 7.033308], [3.514014, 7.03103, 0.005775], [3.517828, 8.785177, 1.764501], [5.271841, 7.029301, 1.762359], [5.271841, 8.788944, 0.005775], [3.515884, 7.02916, 3.520518], [3.515743, 8.787319, 5.276475], [5.271841, 7.030036, 5.276475], [5.271841, 8.787319, 3.520377], [3.515884, 7.02916, 7.032432], [3.517828, 8.785177, 8.788449], [5.271841, 7.029301, 8.790591], [5.271841, 8.787319, 7.032573], [7.033985, 0.002503, 0.005775], [7.025855, 1.761229, 1.764501], [8.767711, 0.002503, 1.780606], [8.767711, 1.777334, 0.005775], [7.029668, 0.002503, 3.518648], [7.02794, 1.759087, 5.276475], [8.787582, 0.002503, 5.276475], [8.783815, 1.761229, 3.522462], [7.029668, 0.002503, 7.034302], [7.025855, 1.761229, 8.788449], [8.767711, 0.002503, 8.772344], [8.783815, 1.761229, 7.030488], [7.029668, 3.515376, 0.005775], [7.02794, 5.273203, 1.762359], [8.783815, 3.51919, 1.764501], [8.787582, 5.273203, 0.005775], [7.027799, 3.517246, 3.520518], [7.028674, 5.273203, 5.276475], [8.785958, 3.517105, 5.276475], [8.785958, 5.273203, 3.520377], [7.027799, 3.517246, 7.032432], [7.02794, 5.273203, 8.790591], [8.783815, 3.51919, 8.788449], [8.785958, 5.273203, 7.032573], [7.029668, 7.03103, 0.005775], [7.025855, 8.785177, 1.764501], [8.783815, 7.027216, 1.764501], [8.767711, 8.769072, 0.005775], [7.027799, 7.02916, 3.520518], [7.02794, 8.787319, 5.276475], [8.785958, 7.029301, 5.276475], [8.783815, 8.785177, 3.522462], [7.027799, 7.02916, 7.032432], [7.025855, 8.785177, 8.788449], [8.783815, 7.027216, 8.788449], [8.783815, 8.785177, 7.030488]]}, "relaxed_by_dft_angstrom": {"symbols": ["Cu", "Co", "Co", "Co", "Co", "Co", "Co", "Co", "Co", "Co", "Co", "Co", "Co", "Co", "Co", "Co", "Co", "Co", "Co", "Co", "Co", "Co", "Co", "Co", "Co", "Co", "Co", "Co", "Co", "Co", "Co", "Co", "Co", "Co", "Co", "Co", "Co", "Co", "Co", "Co", "Co", "Co", "Co", "Co", "Co", "Co", "Co", "Co", "Co", "Co", "Co", "Co", "Co", "Co", "Co", "Co", "Co", "Co", "Co", "Co", "Co", "Co", "Co", "Co", "Co", "Co", "Co", "Co", "Co", "Co", "Co", "Co", "Co", "Co", "Co", "Co", "Co", "Co", "Co", "Co", "Co", "Co", "Co", "Co", "Co", "Co", "Co", "Co", "Co", "Co", "Co", "Co", "Co", "Co", "Co", "Co", "Co", "Co", "Co", "Co", "Co", "Co", "Co", "Co", "Co", "Co", "Co", "Co"], "cell": [[10.5414, 0.0, 0.0], [0.0, 10.5414, 0.0], [0.0, 0.0, 10.5414]], "positions": [[0.001141, 0.002503, 0.005775], [0.001141, 1.769695, 1.772967], [1.768333, 0.002503, 1.772967], [1.768333, 1.769695, 0.005775], [0.001141, 0.002503, 3.513065], [0.001141, 1.75683, 5.276475], [1.755468, 0.002503, 5.276475], [1.760795, 1.762157, 3.522486], [0.001141, 0.002503, 7.039885], [0.001141, 1.769695, 8.779983], [1.768333, 0.002503, 8.779983], [1.760795, 1.762157, 7.030464], [0.001141, 3.509793, 0.005775], [0.001141, 5.273203, 1.760102], [1.760795, 3.519214, 1.765429], [1.755468, 5.273203, 0.005775], [0.001141, 3.514844, 3.518116], [0.001141, 5.273203, 5.276475], [1.757387, 3.516062, 5.276475], [1.757387, 5.273203, 3.519334], [0.001141, 3.514844, 7.034834], [0.001141, 5.273203, 8.792848], [1.760795, 3.519214, 8.787521], [1.757387, 5.273203, 7.033616], [0.001141, 7.036613, 0.005775], [0.001141, 8.776711, 1.772967], [1.760795, 7.027192, 1.765429], [1.768333, 8.776711, 0.005775], [0.001141, 7.031562, 3.518116], [0.001141, 8.789576, 5.276475], [1.757387, 7.030344, 5.276475], [1.760795, 8.784249, 3.522486], [0.001141, 7.031562, 7.034834], [0.001141, 8.776711, 8.779983], [1.760795, 7.027192, 8.787521], [1.760795, 8.784249, 7.030464], [3.508431, 0.002503, 0.005775], [3.517852, 1.762157, 1.765429], [5.271841, 0.002503, 1.760102], [5.271841, 1.75683, 0.005775], [3.513482, 0.002503, 3.518116], [3.514701, 1.758749, 5.276475], [5.271841, 0.002503, 5.276475], [5.271841, 1.758749, 3.519334], [3.513482, 0.002503, 7.034834], [3.517852, 1.762157, 8.787521], [5.271841, 0.002503, 8.792848], [5.271841, 1.758749, 7.033616], [3.513482, 3.514844, 0.005775], [3.514701, 5.273203, 1.762021], [5.271841, 3.516062, 1.762021], [5.271841, 5.273203, 0.005775], [3.515297, 3.516659, 3.519931], [3.515216, 5.273203, 5.276475], [5.271841, 3.516577, 5.276475], [5.271841, 5.273203, 3.519849], [3.515297, 3.516659, 7.033019], [3.514701, 5.273203, 8.790929], [5.271841, 3.516062, 8.790929], [5.271841, 5.273203, 7.033101], [3.513482, 7.031562, 0.005775], [3.517852, 8.784249, 1.765429], [5.271841, 7.030344, 1.762021], [5.271841, 8.789576, 0.005775], [3.515297, 7.029747, 3.519931], [3.514701, 8.787657, 5.276475], [5.271841, 7.029829, 5.276475], [5.271841, 8.787657, 3.519334], [3.515297, 7.029747, 7.033019], [3.517852, 8.784249, 8.787521], [5.271841, 7.030344, 8.790929], [5.271841, 8.787657, 7.033616], [7.035252, 0.002503, 0.005775], [7.02583, 1.762157, 1.765429], [8.77535, 0.002503, 1.772967], [8.77535, 1.769695, 0.005775], [7.030201, 0.002503, 3.518116], [7.028982, 1.758749, 5.276475], [8.788215, 0.002503, 5.276475], [8.782887, 1.762157, 3.522486], [7.030201, 0.002503, 7.034834], [7.02583, 1.762157, 8.787521], [8.77535, 0.002503, 8.779983], [8.782887, 1.762157, 7.030464], [7.030201, 3.514844, 0.005775], [7.028982, 5.273203, 1.762021], [8.782887, 3.519214, 1.765429], [8.788215, 5.273203, 0.005775], [7.028385, 3.516659, 3.519931], [7.028467, 5.273203, 5.276475], [8.786296, 3.516062, 5.276475], [8.786296, 5.273203, 3.519334], [7.028385, 3.516659, 7.033019], [7.028982, 5.273203, 8.790929], [8.782887, 3.519214, 8.787521], [8.786296, 5.273203, 7.033616], [7.030201, 7.031562, 0.005775], [7.02583, 8.784249, 1.765429], [8.782887, 7.027192, 1.765429], [8.77535, 8.776711, 0.005775], [7.028385, 7.029747, 3.519931], [7.028982, 8.787657, 5.276475], [8.786296, 7.030344, 5.276475], [8.782887, 8.784249, 3.522486], [7.028385, 7.029747, 7.033019], [7.02583, 8.784249, 8.787521], [8.782887, 7.027192, 8.787521], [8.782887, 8.784249, 7.030464]]}}, {"cell": "clean Σ5(210) tilt boundary", "dft_version": "0.2.0", "k_mesh": [5, 4, 2], "energy_eV": -451566.4246210194, "stress_GPa": [[1.6314, -0.0106, 0.0351], [-0.0106, 3.216, 0.0229], [0.0351, 0.0229, 0.1059]], "total_site_moment_bohr_magnetons": 171.86, "start_made_by": "relaxation in the learned potential PET-OMat", "start_angstrom": {"symbols": ["Co", "Co", "Co", "Co", "Co", "Co", "Co", "Co", "Co", "Co", "Co", "Co", "Co", "Co", "Co", "Co", "Co", "Co", "Co", "Co", "Co", "Co", "Co", "Co", "Co", "Co", "Co", "Co", "Co", "Co", "Co", "Co", "Co", "Co", "Co", "Co", "Co", "Co", "Co", "Co", "Co", "Co", "Co", "Co", "Co", "Co", "Co", "Co", "Co", "Co", "Co", "Co", "Co", "Co", "Co", "Co", "Co", "Co", "Co", "Co", "Co", "Co", "Co", "Co", "Co", "Co", "Co", "Co", "Co", "Co", "Co", "Co", "Co", "Co", "Co", "Co", "Co", "Co", "Co", "Co", "Co", "Co", "Co", "Co", "Co", "Co", "Co", "Co"], "cell": [[7.0276, 0.0, 0.0], [0.0, 7.857096, -0.0], [-1.7569, -0.78571, 17.805987]], "positions": [[1.753147, 3.133728, 14.070207], [3.510207, 4.693011, 14.590036], [1.753363, 6.259583, 15.442981], [1.753302, 3.944539, 16.295298], [3.510115, 5.486709, 17.005949], [5.267083, -0.78548, 17.817278], [1.753352, 1.585137, 0.82262], [3.510165, 3.127307, 1.533271], [3.510104, 0.812263, 2.385587], [1.75326, 2.378835, 3.238532], [3.510319, 3.938118, 3.758361], [1.752694, 5.520577, 12.975297], [1.753119, 3.137698, 11.877654], [3.509909, 4.696283, 11.354159], [3.509965, 2.325697, 10.513047], [1.753144, 3.947771, 9.649158], [1.753283, 1.571649, 8.914284], [3.510322, 3.124075, 8.17941], [1.753502, 4.74615, 7.315522], [1.753558, 2.375563, 6.474409], [3.510348, 3.934149, 5.950914], [3.510773, 1.551269, 4.853271], [3.510047, 7.062276, 14.070207], [5.267107, 0.764463, 14.590036], [3.510263, 2.331036, 15.442981], [3.510202, 0.015991, 16.295298], [5.267015, 1.558161, 17.005949], [-0.003617, 3.143068, 17.817278], [3.510252, 5.513685, 0.82262], [5.267065, 7.055855, 1.533271], [5.267004, 4.740811, 2.385587], [3.51016, 6.307383, 3.238532], [5.267219, 0.00957, 3.758361], [3.509594, 1.59203, 12.975297], [3.510019, 7.066245, 11.877654], [5.266809, 0.767735, 11.354159], [5.266865, 6.254244, 10.513047], [3.510044, 0.019223, 9.649158], [3.510183, 5.500197, 8.914284], [5.267222, 7.052623, 8.17941], [3.510402, 0.817602, 7.315522], [3.510458, 6.304111, 6.474409], [5.267248, 0.005601, 5.950914], [5.267673, 5.479817, 4.853271], [5.266947, 3.133728, 14.070207], [-0.003593, 4.693011, 14.590036], [5.267163, 6.259583, 15.442981], [5.267102, 3.944539, 16.295298], [-0.003685, 5.486709, 17.005949], [1.753283, -0.78548, 17.817278], [5.267152, 1.585137, 0.82262], [-0.003635, 3.127307, 1.533271], [-0.003696, 0.812263, 2.385587], [5.26706, 2.378835, 3.238532], [-0.003481, 3.938118, 3.758361], [5.266494, 5.520577, 12.975297], [5.266919, 3.137698, 11.877654], [-0.003891, 4.696283, 11.354159], [-0.003835, 2.325697, 10.513047], [5.266944, 3.947771, 9.649158], [5.267083, 1.571649, 8.914284], [-0.003478, 3.124075, 8.17941], [5.267302, 4.74615, 7.315522], [5.267358, 2.375563, 6.474409], [-0.003452, 3.934149, 5.950914], [-0.003027, 1.551269, 4.853271], [-0.003753, 7.062276, 14.070207], [1.753307, 0.764463, 14.590036], [-0.003537, 2.331036, 15.442981], [-0.003598, 0.015991, 16.295298], [1.753215, 1.558161, 17.005949], [3.510183, 3.143068, 17.817278], [-0.003548, 5.513685, 0.82262], [1.753265, 7.055855, 1.533271], [1.753204, 4.740811, 2.385587], [-0.00364, 6.307383, 3.238532], [1.753419, 0.00957, 3.758361], [-0.004206, 1.59203, 12.975297], [-0.003781, 7.066245, 11.877654], [1.753009, 0.767735, 11.354159], [1.753065, 6.254244, 10.513047], [-0.003756, 0.019223, 9.649158], [-0.003617, 5.500197, 8.914284], [1.753422, 7.052623, 8.17941], [-0.003398, 0.817602, 7.315522], [-0.003342, 6.304111, 6.474409], [1.753448, 0.005601, 5.950914], [1.753873, 5.479817, 4.853271]]}, "relaxed_by_dft_angstrom": {"symbols": ["Co", "Co", "Co", "Co", "Co", "Co", "Co", "Co", "Co", "Co", "Co", "Co", "Co", "Co", "Co", "Co", "Co", "Co", "Co", "Co", "Co", "Co", "Co", "Co", "Co", "Co", "Co", "Co", "Co", "Co", "Co", "Co", "Co", "Co", "Co", "Co", "Co", "Co", "Co", "Co", "Co", "Co", "Co", "Co", "Co", "Co", "Co", "Co", "Co", "Co", "Co", "Co", "Co", "Co", "Co", "Co", "Co", "Co", "Co", "Co", "Co", "Co", "Co", "Co", "Co", "Co", "Co", "Co", "Co", "Co", "Co", "Co", "Co", "Co", "Co", "Co", "Co", "Co", "Co", "Co", "Co", "Co", "Co", "Co", "Co", "Co", "Co", "Co"], "cell": [[7.0276, 0.0, 0.0], [0.0, 7.857096, 0.0], [-1.7569, -0.78571, 17.805987]], "positions": [[1.753403, 3.126752, 14.063715], [3.510309, 4.68473, 14.605615], [1.753304, 6.254845, 15.459917], [1.75337, 3.94184, 16.287407], [3.510266, 5.491234, 17.007361], [5.267083, -0.78548, 17.817278], [1.753201, 1.580612, 0.821207], [3.510097, 3.130007, 1.541161], [3.510163, 0.817001, 2.368651], [1.753158, 2.387116, 3.222953], [3.510063, 3.945094, 3.764853], [1.753025, 5.52484, 12.976732], [1.752983, 3.131037, 11.879602], [3.509924, 4.687573, 11.351225], [3.509956, 2.321942, 10.498071], [1.753191, 3.946679, 9.653115], [1.753283, 1.571649, 8.914284], [3.510276, 3.125167, 8.175454], [1.753511, 4.749904, 7.330497], [1.753543, 2.384273, 6.477343], [3.510484, 3.940809, 5.948966], [3.510442, 1.547006, 4.851836], [3.510303, 7.0553, 14.063715], [5.267209, 0.756182, 14.605615], [3.510204, 2.326297, 15.459917], [3.51027, 0.013292, 16.287407], [5.267166, 1.562686, 17.007361], [-0.003617, 3.143068, 17.817278], [3.510101, 5.50916, 0.821207], [5.266997, 7.058555, 1.541161], [5.267063, 4.745549, 2.368651], [3.510058, 6.315664, 3.222953], [5.266963, 0.016546, 3.764853], [3.509925, 1.596292, 12.976732], [3.509883, 7.059585, 11.879602], [5.266824, 0.759025, 11.351225], [5.266856, 6.25049, 10.498071], [3.510091, 0.018131, 9.653115], [3.510183, 5.500197, 8.914284], [5.267176, 7.053715, 8.175454], [3.510411, 0.821356, 7.330497], [3.510443, 6.312821, 6.477343], [5.267384, 0.012261, 5.948966], [5.267342, 5.475554, 4.851836], [5.267203, 3.126752, 14.063715], [-0.003491, 4.68473, 14.605615], [5.267104, 6.254845, 15.459917], [5.26717, 3.94184, 16.287407], [-0.003534, 5.491234, 17.007361], [1.753283, -0.78548, 17.817278], [5.267001, 1.580612, 0.821207], [-0.003703, 3.130007, 1.541161], [-0.003637, 0.817001, 2.368651], [5.266958, 2.387116, 3.222953], [-0.003737, 3.945094, 3.764853], [5.266825, 5.52484, 12.976732], [5.266783, 3.131037, 11.879602], [-0.003876, 4.687573, 11.351225], [-0.003844, 2.321942, 10.498071], [5.266991, 3.946679, 9.653115], [5.267083, 1.571649, 8.914284], [-0.003524, 3.125167, 8.175454], [5.267311, 4.749904, 7.330497], [5.267343, 2.384273, 6.477343], [-0.003316, 3.940809, 5.948966], [-0.003358, 1.547006, 4.851836], [-0.003497, 7.0553, 14.063715], [1.753409, 0.756182, 14.605615], [-0.003596, 2.326297, 15.459917], [-0.00353, 0.013292, 16.287407], [1.753366, 1.562686, 17.007361], [3.510183, 3.143068, 17.817278], [-0.003699, 5.50916, 0.821207], [1.753197, 7.058555, 1.541161], [1.753263, 4.745549, 2.368651], [-0.003742, 6.315664, 3.222953], [1.753163, 0.016546, 3.764853], [-0.003875, 1.596292, 12.976732], [-0.003917, 7.059585, 11.879602], [1.753024, 0.759025, 11.351225], [1.753056, 6.25049, 10.498071], [-0.003709, 0.018131, 9.653115], [-0.003617, 5.500197, 8.914284], [1.753376, 7.053715, 8.175454], [-0.003389, 0.821356, 7.330497], [-0.003357, 6.312821, 6.477343], [1.753584, 0.012261, 5.948966], [1.753542, 5.475554, 4.851836]]}}, {"cell": "Σ5(210) tilt boundary with one Cu", "site": "in place of one Co, 0.0 Å from site 3, 12 neighbours at 2.56–2.63 Å and the next at 3.49", "energy_from_the_grain_eV": -0.308, "dft_version": "0.2.0", "k_mesh": [5, 4, 2], "energy_eV": -453065.91772873484, "stress_GPa": [[1.3821, -0.0112, 0.0341], [-0.0112, 3.1289, 0.0076], [0.0341, 0.0076, -0.0593]], "total_site_moment_bohr_magnetons": 169.9, "start_made_by": "relaxation in the learned potential PET-OMat", "start_angstrom": {"symbols": ["Co", "Co", "Co", "Co", "Co", "Co", "Co", "Co", "Co", "Co", "Co", "Co", "Co", "Co", "Co", "Co", "Co", "Co", "Co", "Co", "Co", "Co", "Co", "Co", "Co", "Co", "Co", "Co", "Co", "Co", "Co", "Co", "Co", "Co", "Co", "Co", "Co", "Co", "Co", "Co", "Co", "Co", "Co", "Co", "Co", "Co", "Co", "Co", "Co", "Co", "Co", "Co", "Co", "Co", "Co", "Co", "Co", "Co", "Co", "Co", "Co", "Co", "Co", "Co", "Co", "Co", "Co", "Co", "Co", "Co", "Co", "Co", "Co", "Co", "Co", "Co", "Co", "Cu", "Co", "Co", "Co", "Co", "Co", "Co", "Co", "Co", "Co", "Co"], "cell": [[7.0276, 0.0, 0.0], [0.0, 7.857096, 0.0], [-1.7569, -0.78571, 17.805987]], "positions": [[1.757004, 3.128842, 14.073686], [3.509525, 4.6802, 14.606518], [1.754959, 6.253023, 15.472545], [1.755174, 3.944625, 16.29951], [3.509843, 5.492326, 17.017382], [5.269347, -0.787229, 17.828299], [1.753017, 1.581009, 0.828978], [3.508933, 3.131318, 1.551408], [3.509641, 0.818734, 2.376247], [1.752532, 2.390113, 3.230827], [3.510997, 3.948412, 3.771654], [1.752275, 5.525926, 12.981945], [1.75641, 3.135095, 11.883102], [3.509528, 4.686756, 11.362336], [3.509929, 2.333036, 10.496862], [1.755933, 3.954362, 9.654476], [1.756248, 1.577693, 8.909192], [3.510661, 3.131738, 8.17497], [1.752364, 4.75449, 7.333762], [1.753189, 2.391722, 6.476058], [3.51121, 3.948526, 5.953613], [3.510856, 1.550944, 4.855607], [3.510438, 7.0505, 14.068414], [5.247095, 0.753507, 14.647921], [3.509996, 2.333021, 15.473969], [3.50978, 0.013984, 16.2936], [5.264298, 1.562313, 17.022424], [-0.004006, 3.141801, 17.824753], [3.508541, 5.508906, 0.830717], [5.266361, 7.05932, 1.548314], [5.266326, 4.747581, 2.376437], [3.510459, 6.319069, 3.231565], [5.267291, 0.020101, 3.77066], [3.510117, 1.590054, 12.980982], [3.510423, 7.059602, 11.886227], [5.248752, 0.760434, 11.318641], [5.264334, 6.253752, 10.497149], [3.510494, 0.024642, 9.657015], [3.510243, 5.507767, 8.91479], [5.270703, 7.057579, 8.176135], [3.510646, 0.82583, 7.333471], [3.509947, 6.319325, 6.480281], [5.268196, 0.018546, 5.953422], [5.267877, 5.481685, 4.856522], [5.263037, 3.129857, 14.073491], [-0.003622, 4.689987, 14.616117], [5.265056, 6.252864, 15.472616], [5.26481, 3.944744, 16.299643], [-0.003754, 5.491528, 17.01704], [1.750331, -0.786899, 17.828264], [5.266521, 1.579743, 0.829617], [-0.003231, 3.131256, 1.551498], [-0.003545, 0.818703, 2.375488], [5.266805, 2.389539, 3.228978], [-0.004908, 3.949857, 3.77083], [5.267403, 5.525221, 12.981932], [5.263766, 3.135329, 11.882767], [-0.003836, 4.695914, 11.352064], [-0.003998, 2.338124, 10.478261], [5.264837, 3.954874, 9.654391], [5.264697, 1.577657, 8.909685], [-0.003125, 3.131331, 8.180278], [5.268737, 4.754871, 7.333664], [5.267226, 2.391279, 6.476727], [-0.003194, 3.945905, 5.95151], [-0.003458, 1.55111, 4.855189], [-0.003765, 7.040883, 14.073585], [1.773353, 0.753257, 14.647819], [-0.004194, 2.338886, 15.491729], [-0.003756, 0.014025, 16.295252], [1.755518, 1.562439, 17.022165], [3.509774, 3.143619, 17.830689], [-0.002868, 5.508778, 0.8309], [1.753039, 7.059816, 1.548846], [1.75336, 4.748842, 2.380305], [-0.004857, 6.319279, 3.22944], [1.752784, 0.019214, 3.770865], [-0.003105, 1.586868, 12.983055], [-0.003609, 7.046671, 11.881014], [1.770906, 0.760518, 11.31846], [1.756061, 6.25368, 10.497139], [-0.003265, 0.024238, 9.656364], [-0.003166, 5.506421, 8.916823], [1.750651, 7.05767, 8.175937], [-0.003192, 0.827903, 7.334112], [-0.003219, 6.318915, 6.481689], [1.753697, 0.019159, 5.953449], [1.753277, 5.4806, 4.856127]]}, "relaxed_by_dft_angstrom": {"symbols": ["Co", "Co", "Co", "Co", "Co", "Co", "Co", "Co", "Co", "Co", "Co", "Co", "Co", "Co", "Co", "Co", "Co", "Co", "Co", "Co", "Co", "Co", "Co", "Co", "Co", "Co", "Co", "Co", "Co", "Co", "Co", "Co", "Co", "Co", "Co", "Co", "Co", "Co", "Co", "Co", "Co", "Co", "Co", "Co", "Co", "Co", "Co", "Co", "Co", "Co", "Co", "Co", "Co", "Co", "Co", "Co", "Co", "Co", "Co", "Co", "Co", "Co", "Co", "Co", "Co", "Co", "Co", "Co", "Co", "Co", "Co", "Co", "Co", "Co", "Co", "Co", "Co", "Cu", "Co", "Co", "Co", "Co", "Co", "Co", "Co", "Co", "Co", "Co"], "cell": [[7.0276, 0.0, 0.0], [0.0, 7.857096, 0.0], [-1.7569, -0.78571, 17.805987]], "positions": [[1.764952, 3.137488, 14.073492], [3.51031, 4.692497, 14.620745], [1.750358, 6.252709, 15.468319], [1.751228, 3.941217, 16.300436], [3.510107, 5.490224, 17.0147], [5.268758, -0.78611, 17.827209], [1.75313, 1.584994, 0.827344], [3.508524, 3.131274, 1.54561], [3.509167, 0.819275, 2.378503], [1.752799, 2.388726, 3.235863], [3.510647, 3.943236, 3.770524], [1.751334, 5.528921, 12.981719], [1.759035, 3.144385, 11.884563], [3.50999, 4.69867, 11.345824], [3.509964, 2.331692, 10.505411], [1.752612, 3.950718, 9.653662], [1.75657, 1.574164, 8.918823], [3.510378, 3.130569, 8.178789], [1.754354, 4.755002, 7.335224], [1.753757, 2.388936, 6.483033], [3.509894, 3.945683, 5.953073], [3.510374, 1.547137, 4.855573], [3.510142, 7.052849, 14.068365], [5.252098, 0.751303, 14.625039], [3.510085, 2.330281, 15.467272], [3.510129, 0.008587, 16.301711], [5.264918, 1.558688, 17.015369], [-0.003726, 3.141549, 17.82445], [3.50925, 5.510709, 0.829096], [5.266881, 7.058529, 1.548714], [5.267207, 4.747757, 2.378424], [3.511267, 6.316147, 3.23361], [5.266617, 0.017512, 3.768569], [3.509923, 1.599142, 12.982937], [3.509919, 7.061486, 11.88668], [5.252689, 0.759848, 11.33934], [5.269718, 6.254222, 10.501658], [3.510164, 0.02016, 9.649718], [3.510325, 5.506834, 8.917802], [5.269307, 7.059296, 8.177081], [3.510658, 0.826007, 7.334218], [3.509919, 6.318719, 6.469635], [5.269505, 0.017824, 5.951843], [5.267268, 5.477393, 4.855227], [5.255408, 3.137249, 14.073517], [-0.003526, 4.689132, 14.615032], [5.269828, 6.252685, 15.468311], [5.269125, 3.941207, 16.300313], [-0.003657, 5.488087, 17.018101], [1.751429, -0.786043, 17.827163], [5.266992, 1.582369, 0.827925], [-0.002272, 3.131478, 1.545935], [-0.002984, 0.819118, 2.378355], [5.267108, 2.38927, 3.232165], [-0.004502, 3.943835, 3.771762], [5.268654, 5.528842, 12.981775], [5.260644, 3.144398, 11.884536], [-0.003886, 4.700469, 11.346189], [-0.003733, 2.321557, 10.505144], [5.267534, 3.950793, 9.653576], [5.26387, 1.574299, 8.918704], [-0.003643, 3.12906, 8.181933], [5.266443, 4.755049, 7.334083], [5.267291, 2.389148, 6.482135], [-0.002804, 3.945849, 5.954367], [-0.003461, 1.548328, 4.854214], [-0.003677, 7.060636, 14.075448], [1.76818, 0.751342, 14.624963], [-0.003596, 2.321744, 15.46105], [-0.003687, 0.010252, 16.30602], [1.755199, 1.558681, 17.015336], [3.51012, 3.143687, 17.826998], [-0.00294, 5.510707, 0.829037], [1.753152, 7.059951, 1.547556], [1.752865, 4.747994, 2.377899], [-0.005154, 6.316947, 3.233335], [1.753309, 0.014892, 3.769448], [-0.003865, 1.59986, 12.985042], [-0.004026, 7.069251, 11.884161], [1.767253, 0.759561, 11.339744], [1.7502, 6.254188, 10.501662], [-0.003728, 0.017673, 9.646289], [-0.003728, 5.503472, 8.914598], [1.751264, 7.059364, 8.177106], [-0.003605, 0.829122, 7.33834], [-0.00281, 6.318072, 6.476924], [1.751349, 0.019059, 5.95239], [1.753427, 5.476572, 4.854422]]}}, {"cell": "Σ5(210) tilt boundary with one Cu", "site": "in place of one Co, 0.0 Å from site 2, 11 neighbours at 2.43–2.60 Å and the next at 3.26", "energy_from_the_grain_eV": -0.163, "dft_version": "0.2.0", "k_mesh": [5, 4, 2], "energy_eV": -453065.7739268652, "stress_GPa": [[1.4232, -0.0108, 0.0345], [-0.0108, 3.0372, 0.0466], [0.0345, 0.0466, 0.1232]], "total_site_moment_bohr_magnetons": 169.89, "start_made_by": "relaxation in the learned potential PET-OMat", "start_angstrom": {"symbols": ["Co", "Co", "Co", "Co", "Co", "Co", "Co", "Co", "Co", "Co", "Co", "Co", "Co", "Co", "Co", "Co", "Co", "Co", "Co", "Co", "Co", "Co", "Co", "Co", "Co", "Co", "Co", "Co", "Co", "Co", "Co", "Co", "Co", "Co", "Co", "Co", "Co", "Co", "Co", "Co", "Co", "Co", "Co", "Co", "Co", "Co", "Co", "Co", "Co", "Co", "Co", "Co", "Co", "Co", "Co", "Co", "Co", "Cu", "Co", "Co", "Co", "Co", "Co", "Co", "Co", "Co", "Co", "Co", "Co", "Co", "Co", "Co", "Co", "Co", "Co", "Co", "Co", "Co", "Co", "Co", "Co", "Co", "Co", "Co", "Co", "Co", "Co", "Co"], "cell": [[7.0276, 0.0, 0.0], [0.0, 7.857096, 0.0], [-1.7569, -0.78571, 17.805987]], "positions": [[1.748414, 3.129962, 14.066766], [3.509857, 4.685477, 14.612903], [1.755407, 6.257081, 15.477057], [1.754826, 3.939609, 16.296262], [3.509949, 5.490539, 17.018397], [5.266416, -0.785536, 17.828731], [1.753172, 1.580599, 0.829248], [3.509657, 3.129135, 1.547205], [3.510114, 0.817047, 2.377617], [1.753235, 2.388187, 3.229507], [3.510161, 3.948178, 3.768024], [1.76453, 5.539255, 13.003321], [1.768425, 3.108275, 11.880769], [3.508896, 4.69289, 11.356864], [3.509677, 2.321935, 10.496871], [1.764863, 3.95115, 9.652133], [1.752075, 1.578391, 8.9129], [3.510705, 3.134014, 8.182571], [1.76096, 4.75678, 7.326314], [1.750917, 2.391358, 6.479708], [3.511226, 3.940761, 5.949588], [3.510761, 1.548383, 4.857293], [3.510039, 7.056741, 14.0757], [5.270488, 0.756145, 14.614267], [3.510514, 2.326415, 15.461565], [3.510169, 0.015034, 16.297074], [5.266282, 1.562407, 17.01445], [-0.004127, 3.141326, 17.824213], [3.509871, 5.508127, 0.828982], [5.26588, 7.05859, 1.549341], [5.267588, 4.744704, 2.37382], [3.510005, 6.317094, 3.232027], [5.26873, 0.017383, 3.772163], [3.509768, 1.595251, 12.97733], [3.510178, 7.058293, 11.889989], [5.26097, 0.758707, 11.346424], [5.257875, 6.265772, 10.498817], [3.510201, 0.019902, 9.658422], [3.510004, 5.508323, 8.911396], [5.261445, 7.062122, 8.17794], [3.510538, 0.829572, 7.335269], [3.509917, 6.321695, 6.46877], [5.271086, 0.019929, 5.954823], [5.271906, 5.479492, 4.854933], [5.272343, 3.130471, 14.065709], [-0.003651, 4.686988, 14.638422], [5.264912, 6.257108, 15.47688], [5.265239, 3.93942, 16.295373], [-0.003644, 5.490634, 17.019009], [1.75334, -0.78511, 17.828398], [5.266575, 1.580551, 0.83045], [-0.003774, 3.129938, 1.548736], [-0.003737, 0.817706, 2.376533], [5.266293, 2.388296, 3.229391], [-0.003794, 3.945999, 3.772846], [5.255038, 5.540028, 13.003955], [5.251782, 3.108576, 11.879497], [-0.003809, 4.697766, 11.358467], [-0.003635, 2.308734, 10.50694], [5.255999, 3.951923, 9.65217], [5.268856, 1.578547, 8.913524], [-0.003183, 3.137649, 8.189323], [5.259897, 4.757439, 7.326184], [5.269419, 2.390641, 6.480666], [-0.003435, 3.946353, 5.957723], [-0.003316, 1.55268, 4.857512], [-0.003123, 7.048208, 14.076356], [1.74956, 0.756323, 14.615109], [-0.004077, 2.325486, 15.466292], [-0.004075, 0.012914, 16.297238], [1.753872, 1.562107, 17.01361], [3.509966, 3.140396, 17.824038], [-0.003993, 5.508198, 0.827377], [1.753729, 7.058923, 1.549991], [1.752413, 4.745251, 2.374321], [-0.004187, 6.315625, 3.222925], [1.751633, 0.017161, 3.772058], [-0.003612, 1.58885, 12.981557], [-0.003891, 7.094649, 11.893313], [1.758001, 0.758363, 11.346091], [1.761778, 6.265917, 10.498925], [-0.00333, 0.020214, 9.651431], [-0.003243, 5.516166, 8.87679], [1.759556, 7.062046, 8.177311], [-0.003284, 0.830417, 7.338171], [-0.003149, 6.319752, 6.490117], [1.750715, 0.020781, 5.954633], [1.749315, 5.478877, 4.855066]]}, "relaxed_by_dft_angstrom": {"symbols": ["Co", "Co", "Co", "Co", "Co", "Co", "Co", "Co", "Co", "Co", "Co", "Co", "Co", "Co", "Co", "Co", "Co", "Co", "Co", "Co", "Co", "Co", "Co", "Co", "Co", "Co", "Co", "Co", "Co", "Co", "Co", "Co", "Co", "Co", "Co", "Co", "Co", "Co", "Co", "Co", "Co", "Co", "Co", "Co", "Co", "Co", "Co", "Co", "Co", "Co", "Co", "Co", "Co", "Co", "Co", "Co", "Co", "Cu", "Co", "Co", "Co", "Co", "Co", "Co", "Co", "Co", "Co", "Co", "Co", "Co", "Co", "Co", "Co", "Co", "Co", "Co", "Co", "Co", "Co", "Co", "Co", "Co", "Co", "Co", "Co", "Co", "Co", "Co"], "cell": [[7.0276, 0.0, 0.0], [0.0, 7.857096, 0.0], [-1.7569, -0.78571, 17.805987]], "positions": [[1.749552, 3.125208, 14.071645], [3.510312, 4.686497, 14.608939], [1.75508, 6.253313, 15.462108], [1.754919, 3.939569, 16.297083], [3.510202, 5.489037, 17.014728], [5.26723, -0.785105, 17.823825], [1.753121, 1.582239, 0.82557], [3.51002, 3.131671, 1.54436], [3.509882, 0.818142, 2.375374], [1.754527, 2.388266, 3.2294], [3.509911, 3.943703, 3.770671], [1.785441, 5.526246, 12.990239], [1.773091, 3.120287, 11.882319], [3.510005, 4.692904, 11.359988], [3.510025, 2.316049, 10.501627], [1.764012, 3.949349, 9.654151], [1.753661, 1.575844, 8.919687], [3.510258, 3.13465, 8.183665], [1.759109, 4.761224, 7.325661], [1.751243, 2.389377, 6.490948], [3.510321, 3.945792, 5.954082], [3.510207, 1.546386, 4.857226], [3.510041, 7.06837, 14.074699], [5.277557, 0.755774, 14.605951], [3.51006, 2.320294, 15.45869], [3.510286, 0.012302, 16.299675], [5.266919, 1.55992, 17.014448], [-0.003775, 3.144121, 17.823888], [3.509763, 5.511654, 0.827617], [5.266799, 7.05997, 1.545082], [5.267137, 4.74704, 2.376598], [3.510121, 6.31683, 3.233017], [5.26767, 0.016949, 3.769653], [3.509732, 1.600566, 12.987136], [3.509821, 7.053098, 11.884774], [5.259763, 0.758767, 11.361163], [5.259874, 6.253958, 10.504096], [3.510143, 0.026878, 9.662839], [3.510133, 5.51204, 8.903509], [5.259564, 7.066192, 8.178828], [3.510459, 0.829295, 7.3368], [3.510508, 6.324458, 6.469526], [5.27422, 0.019316, 5.953447], [5.272538, 5.477706, 4.855803], [5.27082, 3.124964, 14.071602], [-0.003573, 4.687227, 14.62471], [5.265137, 6.253334, 15.461815], [5.265418, 3.939564, 16.296852], [-0.003772, 5.489263, 17.012038], [1.753007, -0.785383, 17.823603], [5.267025, 1.582829, 0.8279], [-0.003769, 3.131591, 1.544987], [-0.003702, 0.819211, 2.376446], [5.265373, 2.388365, 3.229699], [-0.003797, 3.943128, 3.772048], [5.234706, 5.526386, 12.990129], [5.246663, 3.120416, 11.882355], [-0.003814, 4.695401, 11.360439], [-0.003823, 2.318503, 10.516074], [5.256008, 3.949349, 9.654166], [5.266642, 1.575881, 8.919645], [-0.003628, 3.138759, 8.192069], [5.261651, 4.761243, 7.325646], [5.269693, 2.389652, 6.490279], [-0.003267, 3.947101, 5.959122], [-0.003268, 1.557858, 4.85664], [-0.003411, 7.044493, 14.062635], [1.743041, 0.755748, 14.60647], [-0.003552, 2.327976, 15.46827], [-0.003684, 0.010737, 16.293065], [1.753323, 1.55982, 17.014293], [3.51025, 3.142035, 17.82361], [-0.003428, 5.511621, 0.826785], [1.753279, 7.059566, 1.545971], [1.752893, 4.747401, 2.377423], [-0.004037, 6.318154, 3.228422], [1.752182, 0.016837, 3.769801], [-0.003672, 1.60036, 12.987864], [-0.004126, 7.081927, 11.882096], [1.760067, 0.758632, 11.360913], [1.759997, 6.254095, 10.504143], [-0.003748, 0.02397, 9.650575], [-0.003588, 5.513519, 8.895031], [1.760937, 7.066293, 8.178919], [-0.00349, 0.832913, 7.342143], [-0.003367, 6.321202, 6.491517], [1.746656, 0.019272, 5.953604], [1.748144, 5.478097, 4.85584]]}}, {"cell": "Σ5(210) tilt boundary with one Cu", "site": "in place of one Co, 0.0 Å from site 5, 12 neighbours at 2.39–2.56 Å and the next at 3.44", "energy_from_the_grain_eV": -0.028, "dft_version": "0.2.0", "k_mesh": [5, 4, 2], "energy_eV": -453065.6387418165, "stress_GPa": [[1.5375, -0.011, 0.0348], [-0.011, 3.0736, 0.0177], [0.0348, 0.0177, 0.0327]], "total_site_moment_bohr_magnetons": 169.89, "start_made_by": "relaxation in the learned potential PET-OMat", "start_angstrom": {"symbols": ["Co", "Co", "Co", "Co", "Co", "Co", "Co", "Co", "Co", "Co", "Co", "Co", "Co", "Co", "Co", "Co", "Co", "Co", "Co", "Co", "Co", "Co", "Co", "Co", "Co", "Cu", "Co", "Co", "Co", "Co", "Co", "Co", "Co", "Co", "Co", "Co", "Co", "Co", "Co", "Co", "Co", "Co", "Co", "Co", "Co", "Co", "Co", "Co", "Co", "Co", "Co", "Co", "Co", "Co", "Co", "Co", "Co", "Co", "Co", "Co", "Co", "Co", "Co", "Co", "Co", "Co", "Co", "Co", "Co", "Co", "Co", "Co", "Co", "Co", "Co", "Co", "Co", "Co", "Co", "Co", "Co", "Co", "Co", "Co", "Co", "Co", "Co", "Co"], "cell": [[7.0276, 0.0, 0.0], [0.0, 7.857096, 0.0], [-1.7569, -0.78571, 17.805987]], "positions": [[1.755987, 3.136913, 14.063224], [3.510244, 4.699197, 14.619496], [1.747023, 6.25462, 15.454454], [1.750605, 3.951255, 16.289997], [3.509669, 5.472331, 17.024026], [5.290588, -0.788713, 17.843307], [1.752699, 1.587019, 0.833682], [3.507108, 3.134895, 1.551229], [3.50496, 0.819957, 2.382527], [1.75278, 2.390915, 3.238435], [3.511674, 3.949332, 3.772855], [1.760186, 5.526449, 12.977031], [1.755065, 3.125614, 11.880821], [3.509678, 4.679537, 11.349896], [3.510253, 2.316973, 10.499918], [1.752067, 3.944598, 9.657386], [1.752815, 1.570538, 8.919232], [3.510058, 3.125348, 8.181438], [1.754002, 4.750383, 7.335524], [1.753344, 2.386125, 6.48179], [3.511949, 3.941422, 5.955715], [3.512814, 1.548902, 4.859499], [3.510172, 7.07975, 14.048565], [5.278511, 0.768928, 14.595063], [3.510002, 2.359895, 15.458631], [3.509483, 0.020921, 16.301303], [5.288805, 1.587114, 17.023184], [-0.003947, 3.143339, 17.821162], [3.51161, 5.509624, 0.829608], [5.266614, 7.067239, 1.540783], [5.266697, 4.74856, 2.372662], [3.513952, 6.317844, 3.231266], [5.26716, 0.020092, 3.770586], [3.509754, 1.602534, 12.979586], [3.509917, 7.046539, 11.87703], [5.263823, 0.753856, 11.35831], [5.269234, 6.246031, 10.499825], [3.510677, 0.017423, 9.654733], [3.510318, 5.499847, 8.918332], [5.267913, 7.053739, 8.180101], [3.511125, 0.821996, 7.336195], [3.509721, 6.314457, 6.481426], [5.268182, 0.012991, 5.954427], [5.267881, 5.478656, 4.856467], [5.264487, 3.136654, 14.06303], [-0.003883, 4.696416, 14.61073], [5.27269, 6.254938, 15.454729], [5.269367, 3.951151, 16.289771], [-0.003787, 5.492956, 17.01373], [1.7289, -0.788524, 17.843278], [5.266618, 1.590822, 0.863149], [-0.001422, 3.134955, 1.551133], [0.001157, 0.820132, 2.382271], [5.26669, 2.391288, 3.224502], [-0.005604, 3.949166, 3.773011], [5.260006, 5.527206, 12.977017], [5.265726, 3.126045, 11.880658], [-0.004034, 4.684269, 11.362676], [-0.003699, 2.316599, 10.505169], [5.268737, 3.944642, 9.656941], [5.268194, 1.570734, 8.920216], [-0.002747, 3.124407, 8.181395], [5.267187, 4.751, 7.335554], [5.267082, 2.384756, 6.48723], [-0.003756, 3.941609, 5.956114], [-0.005362, 1.5494, 4.859676], [-0.003498, 7.061891, 14.066531], [1.741264, 0.769091, 14.595705], [-0.003744, 2.340321, 15.461642], [-0.00391, 0.020305, 16.28904], [1.730779, 1.587586, 17.023595], [3.509881, 3.14178, 17.821694], [-0.005818, 5.509395, 0.829208], [1.752678, 7.063156, 1.543293], [1.752899, 4.749339, 2.375919], [-0.008341, 6.317669, 3.230207], [1.752882, 0.012267, 3.774739], [-0.003252, 1.595554, 12.984376], [-0.003253, 7.055449, 11.882415], [1.755559, 0.754185, 11.356368], [1.750945, 6.245845, 10.499727], [-0.003489, 0.016326, 9.658776], [-0.003293, 5.499142, 8.917985], [1.753405, 7.053441, 8.180572], [-0.003471, 0.821702, 7.3368], [-0.003045, 6.314008, 6.482696], [1.753813, 0.015358, 5.956924], [1.753148, 5.476022, 4.857267]]}, "relaxed_by_dft_angstrom": {"symbols": ["Co", "Co", "Co", "Co", "Co", "Co", "Co", "Co", "Co", "Co", "Co", "Co", "Co", "Co", "Co", "Co", "Co", "Co", "Co", "Co", "Co", "Co", "Co", "Co", "Co", "Cu", "Co", "Co", "Co", "Co", "Co", "Co", "Co", "Co", "Co", "Co", "Co", "Co", "Co", "Co", "Co", "Co", "Co", "Co", "Co", "Co", "Co", "Co", "Co", "Co", "Co", "Co", "Co", "Co", "Co", "Co", "Co", "Co", "Co", "Co", "Co", "Co", "Co", "Co", "Co", "Co", "Co", "Co", "Co", "Co", "Co", "Co", "Co", "Co", "Co", "Co", "Co", "Co", "Co", "Co", "Co", "Co", "Co", "Co", "Co", "Co", "Co", "Co"], "cell": [[7.0276, 0.0, 0.0], [0.0, 7.857096, 0.0], [-1.7569, -0.78571, 17.805987]], "positions": [[1.755315, 3.143469, 14.065027], [3.510242, 4.692979, 14.619402], [1.750338, 6.257073, 15.458725], [1.745594, 3.949579, 16.294047], [3.510096, 5.480165, 17.024602], [5.282409, -0.787636, 17.83581], [1.753163, 1.588451, 0.836845], [3.505973, 3.136129, 1.547245], [3.503328, 0.821624, 2.38195], [1.753028, 2.390872, 3.238457], [3.51446, 3.944899, 3.771779], [1.756826, 5.528579, 12.981426], [1.756428, 3.129536, 11.882733], [3.509956, 4.684463, 11.35159], [3.509826, 2.321054, 10.496723], [1.751456, 3.944581, 9.657457], [1.75235, 1.570485, 8.918204], [3.510567, 3.125716, 8.180851], [1.753388, 4.749518, 7.337544], [1.75366, 2.383683, 6.48178], [3.510215, 3.941294, 5.955163], [3.512567, 1.547007, 4.858617], [3.510109, 7.059318, 14.05636], [5.272075, 0.771223, 14.602839], [3.510183, 2.351421, 15.454097], [3.510079, 0.018084, 16.300679], [5.279911, 1.576726, 17.014854], [-0.003736, 3.144819, 17.818695], [3.507561, 5.508606, 0.8282], [5.266882, 7.064936, 1.541893], [5.266944, 4.75195, 2.371749], [3.514326, 6.317146, 3.233047], [5.267032, 0.020689, 3.767405], [3.50997, 1.606421, 12.981695], [3.509839, 7.05437, 11.882934], [5.262313, 0.758155, 11.359233], [5.267488, 6.24936, 10.503698], [3.510247, 0.016676, 9.656445], [3.51043, 5.498813, 8.919885], [5.267443, 7.054315, 8.181499], [3.511263, 0.821743, 7.334262], [3.509686, 6.312156, 6.483151], [5.267428, 0.010275, 5.952666], [5.267766, 5.479371, 4.859206], [5.265051, 3.143531, 14.064716], [-0.003586, 4.692378, 14.5992], [5.269764, 6.257029, 15.45874], [5.274662, 3.949524, 16.293979], [-0.003708, 5.488734, 17.017858], [1.737719, -0.787674, 17.835826], [5.266884, 1.587752, 0.846155], [0.000219, 3.136229, 1.547264], [0.002836, 0.821688, 2.381806], [5.266842, 2.39168, 3.225699], [-0.00826, 3.944863, 3.771981], [5.26305, 5.528692, 12.98132], [5.263311, 3.129531, 11.882379], [-0.003811, 4.685581, 11.362561], [-0.003643, 2.318596, 10.507094], [5.26877, 3.944871, 9.657008], [5.26808, 1.570529, 8.919327], [-0.003746, 3.124899, 8.182126], [5.267453, 4.750477, 7.335314], [5.267423, 2.384568, 6.483176], [-0.003108, 3.940642, 5.955752], [-0.005576, 1.547039, 4.858673], [-0.00375, 7.060181, 14.072119], [1.748213, 0.771128, 14.602616], [-0.003797, 2.341997, 15.453228], [-0.003696, 0.022486, 16.288115], [1.74012, 1.576678, 17.014693], [3.510032, 3.144773, 17.820176], [-0.00129, 5.508589, 0.828104], [1.753134, 7.064983, 1.541976], [1.753141, 4.749352, 2.376955], [-0.008187, 6.317218, 3.232567], [1.752915, 0.012819, 3.772441], [-0.003835, 1.596159, 12.98096], [-0.003882, 7.064602, 11.88643], [1.757598, 0.758056, 11.359416], [1.752559, 6.249315, 10.503944], [-0.003838, 0.016033, 9.657095], [-0.003755, 5.498724, 8.920978], [1.753163, 7.054185, 8.182322], [-0.004211, 0.821343, 7.334725], [-0.002375, 6.312277, 6.484466], [1.753524, 0.011258, 5.955219], [1.753031, 5.47203, 4.861217]]}}, {"cell": "clean Σ5(310) tilt boundary", "dft_version": "0.2.0", "k_mesh": [5, 4, 2], "energy_eV": -492618.604804432, "stress_GPa": [[0.0488, 0.0481, -0.0132], [0.0481, 1.1617, 0.0395], [-0.0132, 0.0395, 0.5342]], "total_site_moment_bohr_magnetons": 187.54, "start_made_by": "relaxation in the learned potential PET-OMat", "start_angstrom": {"symbols": ["Co", "Co", "Co", "Co", "Co", "Co", "Co", "Co", "Co", "Co", "Co", "Co", "Co", "Co", "Co", "Co", "Co", "Co", "Co", "Co", "Co", "Co", "Co", "Co", "Co", "Co", "Co", "Co", "Co", "Co", "Co", "Co", "Co", "Co", "Co", "Co", "Co", "Co", "Co", "Co", "Co", "Co", "Co", "Co", "Co", "Co", "Co", "Co", "Co", "Co", "Co", "Co", "Co", "Co", "Co", "Co", "Co", "Co", "Co", "Co", "Co", "Co", "Co", "Co", "Co", "Co", "Co", "Co", "Co", "Co", "Co", "Co", "Co", "Co", "Co", "Co", "Co", "Co", "Co", "Co", "Co", "Co", "Co", "Co", "Co", "Co", "Co", "Co", "Co", "Co", "Co", "Co", "Co", "Co", "Co", "Co"], "cell": [[3.5138, 5.555806, 0.0], [-7.0276, 5.555806, 0.0], [0.0, 1.111161, 18.178242]], "positions": [[-2.636704, 10.810594, 14.196378], [-0.879789, 6.961, 14.578898], [-2.636742, 8.63243, 15.111154], [-4.393464, 4.709042, 15.663759], [-6.150515, 6.427801, 16.287619], [-0.879741, 8.071929, 16.793511], [-2.636578, 9.732866, 17.362056], [-4.393451, 5.840292, 17.896879], [-2.637217, 6.413641, 0.308053], [-0.88029, 8.076872, 0.842876], [-2.637127, 9.737809, 1.411421], [-0.880153, 5.826131, 1.917313], [-2.637203, 7.544891, 2.541173], [-0.880126, 9.177308, 3.093778], [-6.150879, 5.292933, 3.626034], [-0.880163, 6.999144, 4.008554], [-2.636998, 7.456499, 13.091003], [-0.879883, 9.191153, 13.092301], [-2.636728, 10.813626, 11.986656], [-0.880039, 6.962441, 11.600728], [-2.63668, 8.631593, 11.071899], [-4.393859, 4.705992, 10.527777], [-2.637061, 6.431985, 9.886999], [-0.880114, 8.075699, 9.394376], [-2.636754, 9.734039, 8.810556], [-4.393606, 5.821948, 8.317933], [-2.636809, 7.547941, 7.677155], [-0.880188, 9.178145, 7.133033], [-6.150629, 5.291491, 6.604204], [-0.88014, 6.996112, 6.218275], [-2.636985, 8.618585, 5.112631], [-4.39367, 4.797433, 5.113929], [0.877096, 5.254789, 14.196378], [-4.393589, 6.961, 14.578898], [0.877058, 3.076624, 15.111154], [-4.393464, 10.264847, 15.663759], [0.877085, 6.427801, 16.287619], [-4.393541, 8.071929, 16.793511], [0.877222, 4.177061, 17.362056], [2.634149, 5.840292, 17.896879], [-6.151017, 6.413641, 0.308053], [-4.39409, 8.076872, 0.842876], [0.876673, 4.182003, 1.411421], [-4.393953, 5.826131, 1.917313], [0.876597, 1.989085, 2.541173], [-4.393926, 9.177308, 3.093778], [0.876721, 5.292933, 3.626034], [-4.393963, 6.999144, 4.008554], [-6.150798, 7.456499, 13.091003], [-4.393683, 9.191153, 13.092301], [0.877072, 5.257821, 11.986656], [-4.393839, 6.962441, 11.600728], [0.87712, 3.075787, 11.071899], [-4.393859, 10.261798, 10.527777], [-6.150861, 6.431985, 9.886999], [-4.393914, 8.075699, 9.394376], [0.877046, 4.178233, 8.810556], [2.633994, 5.821948, 8.317933], [0.876991, 1.992135, 7.677155], [-4.393988, 9.178145, 7.133033], [0.876971, 5.291491, 6.604204], [-4.39394, 6.996112, 6.218275], [0.876815, 3.062779, 5.112631], [2.63393, 4.797433, 5.113929], [-2.636704, 5.254789, 14.196378], [2.634011, 6.961, 14.578898], [-2.636742, 3.076624, 15.111154], [-0.879664, 4.709042, 15.663759], [-2.636715, 6.427801, 16.287619], [-0.879741, 2.516124, 16.793511], [-2.636578, 4.177061, 17.362056], [-0.879651, 5.840292, 17.896879], [0.876583, 6.413641, 0.308053], [-0.88029, 2.521066, 0.842876], [-2.637127, 4.182003, 1.411421], [2.633647, 5.826131, 1.917313], [0.876597, 7.544891, 2.541173], [-0.880126, 3.621503, 3.093778], [-2.637079, 5.292933, 3.626034], [-0.880163, 1.443338, 4.008554], [0.876802, 7.456499, 13.091003], [-0.879883, 3.635347, 13.092301], [-2.636728, 5.257821, 11.986656], [2.633761, 6.962441, 11.600728], [-2.63668, 3.075787, 11.071899], [-0.880059, 4.705992, 10.527777], [0.876739, 6.431985, 9.886999], [-0.880114, 2.519893, 9.394376], [-2.636754, 4.178233, 8.810556], [-0.879806, 5.821948, 8.317933], [0.876991, 7.547941, 7.677155], [-0.880188, 3.62234, 7.133033], [-2.636829, 5.291491, 6.604204], [-0.88014, 1.440306, 6.218275], [-2.636985, 3.062779, 5.112631], [-0.87987, 4.797433, 5.113929]]}, "relaxed_by_dft_angstrom": {"symbols": ["Co", "Co", "Co", "Co", "Co", "Co", "Co", "Co", "Co", "Co", "Co", "Co", "Co", "Co", "Co", "Co", "Co", "Co", "Co", "Co", "Co", "Co", "Co", "Co", "Co", "Co", "Co", "Co", "Co", "Co", "Co", "Co", "Co", "Co", "Co", "Co", "Co", "Co", "Co", "Co", "Co", "Co", "Co", "Co", "Co", "Co", "Co", "Co", "Co", "Co", "Co", "Co", "Co", "Co", "Co", "Co", "Co", "Co", "Co", "Co", "Co", "Co", "Co", "Co", "Co", "Co", "Co", "Co", "Co", "Co", "Co", "Co", "Co", "Co", "Co", "Co", "Co", "Co", "Co", "Co", "Co", "Co", "Co", "Co", "Co", "Co", "Co", "Co", "Co", "Co", "Co", "Co", "Co", "Co", "Co", "Co"], "cell": [[3.5138, 5.555806, 0.0], [-7.0276, 5.555806, 0.0], [0.0, 1.111161, 18.178242]], "positions": [[-2.636446, 10.809522, 14.195969], [-0.879503, 6.940236, 14.581838], [-2.636291, 8.62345, 15.123669], [-4.393398, 4.700156, 15.673595], [-6.150312, 6.422511, 16.290955], [-0.879608, 8.066246, 16.784538], [-2.636683, 9.733011, 17.356532], [-4.393758, 5.841734, 17.901857], [-2.63691, 6.412199, 0.303075], [-0.880185, 8.076727, 0.8484], [-2.63726, 9.743492, 1.420394], [-0.880355, 5.831422, 1.913977], [-2.63727, 7.553777, 2.531337], [-0.880577, 9.186288, 3.081263], [-6.151165, 5.313697, 3.623094], [-0.880422, 7.000217, 4.008963], [-2.636435, 7.434305, 13.09108], [-0.879287, 9.23445, 13.08801], [-2.636367, 10.818494, 11.985196], [-0.879501, 6.948737, 11.59576], [-2.636293, 8.628003, 11.05985], [-4.393476, 4.69969, 10.51775], [-2.636699, 6.430099, 9.886192], [-0.87992, 8.073597, 9.393431], [-2.636948, 9.736141, 8.811501], [-4.393969, 5.823833, 8.31874], [-2.637192, 7.554242, 7.687182], [-0.880575, 9.181736, 7.145081], [-6.151167, 5.305195, 6.609172], [-0.8805, 6.991244, 6.219736], [-2.637581, 8.575288, 5.116922], [-4.394232, 4.819628, 5.113852], [0.877354, 5.253716, 14.195969], [-4.393303, 6.940236, 14.581838], [0.877509, 3.067644, 15.123669], [-4.393398, 10.255962, 15.673595], [0.877288, 6.422511, 16.290955], [-4.393408, 8.066246, 16.784538], [0.877117, 4.177205, 17.356532], [2.633842, 5.841734, 17.901857], [-6.15071, 6.412199, 0.303075], [-4.393985, 8.076727, 0.8484], [0.87654, 4.187686, 1.420394], [-4.394155, 5.831422, 1.913977], [0.87653, 1.997971, 2.531337], [-4.394377, 9.186288, 3.081263], [0.876435, 5.313697, 3.623094], [-4.394222, 7.000217, 4.008963], [-6.150235, 7.434305, 13.09108], [-4.393087, 9.23445, 13.08801], [0.877433, 5.262688, 11.985196], [-4.393301, 6.948737, 11.59576], [0.877507, 3.072197, 11.05985], [-4.393476, 10.255496, 10.51775], [-6.150499, 6.430099, 9.886192], [-4.39372, 8.073597, 9.393431], [0.876852, 4.180335, 8.811501], [2.633631, 5.823833, 8.31874], [0.876608, 1.998436, 7.687182], [-4.394375, 9.181736, 7.145081], [0.876433, 5.305195, 6.609172], [-4.3943, 6.991244, 6.219736], [0.876219, 3.019482, 5.116922], [2.633368, 4.819628, 5.113852], [-2.636446, 5.253716, 14.195969], [2.634297, 6.940236, 14.581838], [-2.636291, 3.067644, 15.123669], [-0.879598, 4.700156, 15.673595], [-2.636512, 6.422511, 16.290955], [-0.879608, 2.51044, 16.784538], [-2.636683, 4.177205, 17.356532], [-0.879958, 5.841734, 17.901857], [0.87689, 6.412199, 0.303075], [-0.880185, 2.520921, 0.8484], [-2.63726, 4.187686, 1.420394], [2.633445, 5.831422, 1.913977], [0.87653, 7.553777, 2.531337], [-0.880577, 3.630482, 3.081263], [-2.637365, 5.313697, 3.623094], [-0.880422, 1.444411, 4.008963], [0.877365, 7.434305, 13.09108], [-0.879287, 3.678644, 13.08801], [-2.636367, 5.262688, 11.985196], [2.634299, 6.948737, 11.59576], [-2.636293, 3.072197, 11.05985], [-0.879676, 4.69969, 10.51775], [0.877101, 6.430099, 9.886192], [-0.87992, 2.517791, 9.393431], [-2.636948, 4.180335, 8.811501], [-0.880169, 5.823833, 8.31874], [0.876608, 7.554242, 7.687182], [-0.880575, 3.62593, 7.145081], [-2.637367, 5.305195, 6.609172], [-0.8805, 1.435438, 6.219736], [-2.637581, 3.019482, 5.116922], [-0.880432, 4.819628, 5.113852]]}}, {"cell": "Σ5(310) tilt boundary with one Cu", "site": "in place of one Co, 0.0 Å from site 2, 14 neighbours at 2.54–2.80 Å and the next at 3.51", "energy_from_the_grain_eV": -0.289, "dft_version": "0.2.0", "k_mesh": [5, 4, 2], "energy_eV": -494118.0798764945, "stress_GPa": [[-0.1394, 0.0475, -0.0137], [0.0475, 1.0134, 0.0288], [-0.0137, 0.0288, 0.4027]], "total_site_moment_bohr_magnetons": 185.52, "start_made_by": "relaxation in the learned potential PET-OMat", "start_angstrom": {"symbols": ["Co", "Co", "Co", "Co", "Co", "Co", "Co", "Co", "Co", "Co", "Co", "Co", "Co", "Co", "Co", "Co", "Co", "Co", "Co", "Co", "Co", "Co", "Co", "Co", "Co", "Co", "Co", "Co", "Co", "Co", "Co", "Co", "Co", "Co", "Co", "Co", "Co", "Co", "Co", "Co", "Co", "Co", "Co", "Co", "Co", "Co", "Co", "Co", "Co", "Co", "Co", "Co", "Co", "Co", "Co", "Co", "Co", "Co", "Co", "Co", "Co", "Co", "Co", "Co", "Co", "Co", "Co", "Co", "Co", "Co", "Co", "Co", "Co", "Co", "Co", "Co", "Co", "Co", "Co", "Co", "Co", "Cu", "Co", "Co", "Co", "Co", "Co", "Co", "Co", "Co", "Co", "Co", "Co", "Co", "Co", "Co"], "cell": [[3.5138, 5.555806, 0.0], [-7.0276, 5.555806, 0.0], [0.0, 1.111161, 18.178242]], "positions": [[-2.630191, 10.807564, 14.201068], [-0.881081, 6.934503, 14.583887], [-2.634483, 8.624597, 15.130151], [-4.396905, 4.703519, 15.688779], [-6.147804, 6.420981, 16.301328], [-0.876195, 8.067101, 16.786943], [-2.636955, 9.732843, 17.366245], [-4.394663, 5.845354, 17.911604], [-2.635879, 6.413221, 0.312275], [-0.880133, 8.078284, 0.855462], [-2.636129, 9.746174, 1.427102], [-0.879642, 5.835376, 1.921532], [-2.636458, 7.557903, 2.537948], [-0.87899, 9.190596, 3.086376], [-6.150963, 5.317862, 3.627782], [-0.878723, 7.004718, 4.013362], [-2.635122, 7.444143, 13.095496], [-0.874589, 9.230473, 13.092747], [-2.62946, 10.816545, 11.990954], [-0.880646, 6.944099, 11.602713], [-2.633935, 8.629786, 11.062559], [-4.396304, 4.704352, 10.512971], [-2.637965, 6.436561, 9.887396], [-0.876401, 8.076121, 9.401016], [-2.635826, 9.738472, 8.812363], [-4.394121, 5.828883, 8.31897], [-2.635324, 7.557435, 7.687843], [-0.879192, 9.184764, 7.148403], [-6.15087, 5.309522, 6.611606], [-0.877662, 6.99504, 6.222712], [-2.636917, 8.579044, 5.118265], [-4.394378, 4.823671, 5.118105], [0.889024, 5.261022, 14.206282], [-4.390847, 6.941046, 14.586161], [0.888673, 3.07148, 15.137129], [-4.386598, 10.261873, 15.682797], [0.878906, 6.422939, 16.303721], [-4.396397, 8.068073, 16.788423], [0.880448, 4.180574, 17.367727], [2.63618, 5.84601, 17.91073], [-6.150832, 6.415402, 0.31007], [-4.392937, 8.079065, 0.855973], [0.877148, 4.190885, 1.426425], [-4.393306, 5.834964, 1.920663], [0.876954, 2.001987, 2.537019], [-4.393489, 9.190258, 3.086408], [0.877106, 5.317777, 3.62789], [-4.393591, 7.004268, 4.013458], [-6.158029, 7.4308, 13.095212], [-4.398718, 9.229785, 13.093246], [0.890723, 5.270359, 11.986183], [-4.390636, 6.950751, 11.600197], [0.889232, 3.077214, 11.055201], [-4.385615, 10.262578, 10.518566], [-6.147234, 6.430072, 9.886475], [-4.395342, 8.077672, 9.39872], [0.881113, 4.185529, 8.810419], [2.636733, 5.829516, 8.320858], [0.877018, 2.003283, 7.691129], [-4.392494, 9.185686, 7.148019], [0.876866, 5.310052, 6.612116], [-4.393446, 6.995845, 6.223397], [0.877625, 3.022835, 5.119996], [2.63365, 4.824455, 5.11771], [-2.651911, 5.261879, 14.205612], [2.634247, 6.931653, 14.591452], [-2.6466, 3.068223, 15.138208], [-0.881088, 4.714159, 15.698401], [-2.638221, 6.427739, 16.300014], [-0.878035, 2.514637, 16.785957], [-2.638511, 4.180735, 17.369723], [-0.879597, 5.843304, 17.908069], [0.878548, 6.415063, 0.309849], [-0.879482, 2.522813, 0.854054], [-2.636007, 4.190544, 1.427442], [2.63429, 5.834356, 1.921084], [0.877769, 7.557476, 2.536969], [-0.879524, 3.634758, 3.085568], [-2.636929, 5.318262, 3.629334], [-0.879194, 1.448976, 4.013798], [0.884855, 7.438262, 13.095455], [-0.877713, 3.749804, 13.091813], [-2.650732, 5.271499, 11.986151], [2.63469, 6.941683, 11.59452], [-2.645828, 3.07441, 11.054853], [-0.880094, 4.714646, 10.504057], [0.878846, 6.431895, 9.884363], [-0.877797, 2.523894, 9.401135], [-2.637976, 4.185922, 8.80874], [-0.879294, 5.82714, 8.32267], [0.878375, 7.558675, 7.691393], [-0.879202, 3.629919, 7.149434], [-2.636471, 5.310316, 6.609924], [-0.878985, 1.439832, 6.223771], [-2.636377, 3.023572, 5.119713], [-0.879059, 4.8232, 5.117699]]}, "relaxed_by_dft_angstrom": {"symbols": ["Co", "Co", "Co", "Co", "Co", "Co", "Co", "Co", "Co", "Co", "Co", "Co", "Co", "Co", "Co", "Co", "Co", "Co", "Co", "Co", "Co", "Co", "Co", "Co", "Co", "Co", "Co", "Co", "Co", "Co", "Co", "Co", "Co", "Co", "Co", "Co", "Co", "Co", "Co", "Co", "Co", "Co", "Co", "Co", "Co", "Co", "Co", "Co", "Co", "Co", "Co", "Co", "Co", "Co", "Co", "Co", "Co", "Co", "Co", "Co", "Co", "Co", "Co", "Co", "Co", "Co", "Co", "Co", "Co", "Co", "Co", "Co", "Co", "Co", "Co", "Co", "Co", "Co", "Co", "Co", "Co", "Cu", "Co", "Co", "Co", "Co", "Co", "Co", "Co", "Co", "Co", "Co", "Co", "Co", "Co", "Co"], "cell": [[3.5138, 5.555806, 0.0], [-7.0276, 5.555806, 0.0], [0.0, 1.111161, 18.178242]], "positions": [[-2.634316, 10.810652, 14.203292], [-0.884301, 6.942924, 14.592081], [-2.635996, 8.628637, 15.128249], [-4.39442, 4.702774, 15.678165], [-6.149777, 6.42488, 16.297472], [-0.879314, 8.06936, 16.791461], [-2.636259, 9.735081, 17.362957], [-4.394575, 5.846544, 17.908488], [-2.634622, 6.413498, 0.310338], [-0.880059, 8.080022, 0.856732], [-2.636347, 9.747115, 1.426897], [-0.879857, 5.835197, 1.919892], [-2.637011, 7.557497, 2.539147], [-0.879406, 9.189822, 3.087484], [-6.15077, 5.316057, 3.627163], [-0.878558, 7.004259, 4.012323], [-2.63674, 7.448447, 13.096143], [-0.879387, 9.250525, 13.092856], [-2.633875, 10.817931, 11.987413], [-0.884105, 6.949882, 11.596648], [-2.635343, 8.632161, 11.064983], [-4.394024, 4.702395, 10.522206], [-2.636654, 6.431729, 9.887519], [-0.878149, 8.076616, 9.396966], [-2.63599, 9.738396, 8.814834], [-4.395121, 5.829249, 8.321407], [-2.633913, 7.55499, 7.689534], [-0.87952, 9.185905, 7.145963], [-6.149785, 5.309339, 6.612699], [-0.879232, 6.995478, 6.22224], [-2.636795, 8.578537, 5.115643], [-4.393231, 4.826693, 5.117534], [0.888587, 5.259003, 14.201484], [-4.384592, 6.945449, 14.594813], [0.891882, 3.07327, 15.131996], [-4.390635, 10.265686, 15.678198], [0.879811, 6.424338, 16.296906], [-4.392291, 8.070708, 16.79272], [0.884314, 4.180486, 17.364509], [2.635976, 5.848614, 17.906729], [-6.150303, 6.416372, 0.308625], [-4.391824, 8.079847, 0.856589], [0.877186, 4.19086, 1.425767], [-4.392277, 5.835065, 1.919251], [0.877082, 2.00107, 2.536863], [-4.393945, 9.189402, 3.087698], [0.878323, 5.316482, 3.627725], [-4.394896, 7.003906, 4.014025], [-6.13336, 7.416253, 13.095977], [-4.393742, 9.248796, 13.09353], [0.887805, 5.266678, 11.989233], [-4.384854, 6.953593, 11.593369], [0.89105, 3.076635, 11.061828], [-4.390736, 10.26425, 10.522693], [-6.15005, 6.43168, 9.89033], [-4.393963, 8.07777, 9.395243], [0.883247, 4.183742, 8.812429], [2.636053, 5.830939, 8.32356], [0.876301, 2.001994, 7.690401], [-4.392916, 9.185598, 7.147123], [0.876224, 5.307089, 6.614257], [-4.391789, 6.996686, 6.224877], [0.876757, 3.022278, 5.124007], [2.633985, 4.825575, 5.118279], [-2.646881, 5.262243, 14.200241], [2.632731, 6.949328, 14.581982], [-2.647991, 3.072188, 15.132819], [-0.878261, 4.71229, 15.69284], [-2.636655, 6.423716, 16.299877], [-0.877995, 2.516269, 16.7955], [-2.64122, 4.179834, 17.365035], [-0.878166, 5.841894, 17.905305], [0.877116, 6.414517, 0.307162], [-0.879448, 2.523975, 0.852406], [-2.635988, 4.189977, 1.425628], [2.63385, 5.834862, 1.919297], [0.8786, 7.557426, 2.537413], [-0.879202, 3.634543, 3.08794], [-2.636492, 5.316708, 3.626456], [-0.878625, 1.448397, 4.013283], [0.862609, 7.426407, 13.096111], [-0.87663, 3.683551, 13.093602], [-2.646599, 5.270746, 11.990704], [2.632684, 6.955897, 11.605831], [-2.647805, 3.075169, 11.06078], [-0.878882, 4.709859, 10.507962], [0.879516, 6.430988, 9.890554], [-0.878387, 2.521982, 9.392144], [-2.64142, 4.183257, 8.811245], [-0.878606, 5.824477, 8.324815], [0.876471, 7.5552, 7.693245], [-0.880367, 3.62883, 7.150418], [-2.635303, 5.307182, 6.613588], [-0.881411, 1.439372, 6.223864], [-2.636226, 3.023464, 5.121987], [-0.879001, 4.825552, 5.117713]]}}, {"cell": "Σ5(310) tilt boundary with one Cu", "site": "in place of one Co, 0.0 Å from site 7, with like sites only 2.49 Å apart, 12 neighbours at 2.48–2.51 Å and the next at 3.29", "energy_from_the_grain_eV": -0.085, "dft_version": "0.2.0", "k_mesh": [5, 4, 2], "energy_eV": -494117.87506609637, "stress_GPa": [[-0.0805, 0.0437, -0.0139], [0.0437, 1.0626, -0.0651], [-0.0139, -0.0651, 0.2374]], "total_site_moment_bohr_magnetons": 185.7, "start_made_by": "relaxation in the learned potential PET-OMat", "start_angstrom": {"symbols": ["Co", "Co", "Co", "Co", "Co", "Co", "Co", "Co", "Co", "Co", "Co", "Co", "Co", "Co", "Co", "Co", "Co", "Co", "Co", "Co", "Co", "Co", "Co", "Co", "Cu", "Co", "Co", "Co", "Co", "Co", "Co", "Co", "Co", "Co", "Co", "Co", "Co", "Co", "Co", "Co", "Co", "Co", "Co", "Co", "Co", "Co", "Co", "Co", "Co", "Co", "Co", "Co", "Co", "Co", "Co", "Co", "Co", "Co", "Co", "Co", "Co", "Co", "Co", "Co", "Co", "Co", "Co", "Co", "Co", "Co", "Co", "Co", "Co", "Co", "Co", "Co", "Co", "Co", "Co", "Co", "Co", "Co", "Co", "Co", "Co", "Co", "Co", "Co", "Co", "Co", "Co", "Co", "Co", "Co", "Co", "Co"], "cell": [[3.5138, 5.555806, 0.0], [-7.0276, 5.555806, 0.0], [0.0, 1.111161, 18.178242]], "positions": [[-2.63545, 10.812222, 14.193661], [-0.877929, 6.940279, 14.58581], [-2.634667, 8.628311, 15.130895], [-4.395569, 4.70237, 15.678692], [-6.149739, 6.422051, 16.294608], [-0.878711, 8.067284, 16.789104], [-2.636528, 9.734302, 17.36346], [-4.3932, 5.843628, 17.906163], [-2.636532, 6.413512, 0.307242], [-0.879141, 8.078683, 0.852147], [-2.6362, 9.745548, 1.423875], [-0.87959, 5.834241, 1.916561], [-2.635484, 7.556305, 2.532985], [-0.879663, 9.188377, 3.08258], [-6.150643, 5.318043, 3.628338], [-0.879416, 7.002932, 4.012244], [-2.63389, 7.441056, 13.102734], [-0.876428, 9.239625, 13.100256], [-2.634525, 10.82033, 11.978737], [-0.876555, 6.958097, 11.603369], [-2.633433, 8.622836, 11.087497], [-4.370539, 4.710637, 10.540724], [-2.632246, 6.449565, 9.890239], [-0.857472, 8.066179, 9.405901], [-2.635907, 9.740176, 8.83121], [-4.379847, 5.846669, 8.321416], [-2.639602, 7.541807, 7.677933], [-0.865822, 9.183076, 7.13027], [-6.151393, 5.308631, 6.58821], [-0.873516, 6.996068, 6.223183], [-2.636775, 8.57615, 5.112997], [-4.391345, 4.822222, 5.1117], [0.880178, 5.254914, 14.205578], [-4.3937, 6.942992, 14.586365], [0.878001, 3.069319, 15.128549], [-4.389817, 10.257079, 15.678266], [0.878391, 6.423688, 16.297438], [-4.39329, 8.067296, 16.788913], [0.877728, 4.179019, 17.360993], [2.634836, 5.84366, 17.90681], [-6.14983, 6.413794, 0.30729], [-4.393782, 8.078375, 0.852784], [0.877331, 4.189715, 1.423191], [-4.393752, 5.832853, 1.917891], [0.877005, 2.001, 2.53452], [-4.392472, 9.189481, 3.082621], [0.874924, 5.316646, 3.624226], [-4.391789, 7.004284, 4.008804], [-6.151876, 7.43405, 13.097441], [-4.393917, 9.237764, 13.1], [0.874156, 5.270727, 11.995584], [-4.391877, 6.958092, 11.608295], [0.86875, 3.076477, 11.070506], [-4.413368, 10.258238, 10.546252], [-6.150338, 6.46249, 9.903849], [-4.411394, 8.067288, 9.407909], [0.884604, 4.186107, 8.816981], [2.620847, 5.847524, 8.323139], [0.874461, 2.000439, 7.691106], [-4.40577, 9.179272, 7.131262], [0.87618, 5.31063, 6.611815], [-4.399769, 6.993203, 6.218447], [0.878042, 3.025025, 5.124175], [2.631712, 4.823232, 5.112551], [-2.638313, 5.253804, 14.203335], [2.634101, 6.941955, 14.588437], [-2.635797, 3.06984, 15.131139], [-0.879654, 4.701496, 15.67788], [-2.636036, 6.424604, 16.294564], [-0.878437, 2.511704, 16.789752], [-2.636256, 4.179491, 17.361783], [-0.87983, 5.843323, 17.906429], [0.878206, 6.41434, 0.307836], [-0.879503, 2.522773, 0.852582], [-2.635983, 4.189608, 1.423804], [2.634813, 5.833178, 1.91834], [0.87704, 7.556158, 2.534536], [-0.879555, 3.633827, 3.082938], [-2.634894, 5.317436, 3.624737], [-0.87994, 1.448687, 4.010628], [0.877993, 7.438525, 13.099601], [-0.877699, 3.682123, 13.094044], [-2.629518, 5.274213, 11.992354], [2.631612, 6.954827, 11.604298], [-2.62691, 3.080599, 11.070799], [-0.878603, 4.711599, 10.519911], [0.875419, 6.439918, 9.89403], [-0.881455, 2.530953, 9.398684], [-2.641767, 4.189834, 8.817367], [-0.877733, 5.826261, 8.321944], [0.884708, 7.557529, 7.692968], [-0.878821, 3.63198, 7.151377], [-2.635132, 5.314041, 6.611805], [-0.877137, 1.438642, 6.220176], [-2.636529, 3.022525, 5.122923], [-0.880072, 4.821131, 5.116221]]}, "relaxed_by_dft_angstrom": {"symbols": ["Co", "Co", "Co", "Co", "Co", "Co", "Co", "Co", "Co", "Co", "Co", "Co", "Co", "Co", "Co", "Co", "Co", "Co", "Co", "Co", "Co", "Co", "Co", "Co", "Cu", "Co", "Co", "Co", "Co", "Co", "Co", "Co", "Co", "Co", "Co", "Co", "Co", "Co", "Co", "Co", "Co", "Co", "Co", "Co", "Co", "Co", "Co", "Co", "Co", "Co", "Co", "Co", "Co", "Co", "Co", "Co", "Co", "Co", "Co", "Co", "Co", "Co", "Co", "Co", "Co", "Co", "Co", "Co", "Co", "Co", "Co", "Co", "Co", "Co", "Co", "Co", "Co", "Co", "Co", "Co", "Co", "Co", "Co", "Co", "Co", "Co", "Co", "Co", "Co", "Co", "Co", "Co", "Co", "Co", "Co", "Co"], "cell": [[3.5138, 5.555806, 0.0], [-7.0276, 5.555806, 0.0], [0.0, 1.111161, 18.178242]], "positions": [[-2.637003, 10.806202, 14.191626], [-0.878439, 6.939561, 14.590721], [-2.635075, 8.626628, 15.133316], [-4.395128, 4.702446, 15.679026], [-6.14949, 6.420955, 16.293115], [-0.878291, 8.067072, 16.789815], [-2.636133, 9.731593, 17.360982], [-4.393439, 5.840812, 17.904423], [-2.63605, 6.410801, 0.304922], [-0.878375, 8.075767, 0.852062], [-2.636986, 9.738582, 1.421414], [-0.878237, 5.828893, 1.913996], [-2.637973, 7.545516, 2.529973], [-0.880078, 9.183582, 3.082649], [-6.151918, 5.304135, 3.613862], [-0.874422, 6.997517, 4.003903], [-2.630003, 7.446999, 13.105688], [-0.8691, 9.24381, 13.102941], [-2.633453, 10.822188, 11.971916], [-0.874151, 6.968668, 11.601133], [-2.635769, 8.626957, 11.094862], [-4.366019, 4.717466, 10.549095], [-2.63153, 6.455332, 9.8893], [-0.861031, 8.078489, 9.405196], [-2.635321, 9.736708, 8.863322], [-4.391398, 5.838246, 8.32533], [-2.643692, 7.552476, 7.6719], [-0.889431, 9.182107, 7.145848], [-6.147119, 5.285294, 6.612929], [-0.878392, 7.003231, 6.217452], [-2.639038, 8.56053, 5.064398], [-4.402836, 4.819922, 5.113247], [0.882796, 5.25549, 14.203616], [-4.392082, 6.941862, 14.586811], [0.878581, 3.068512, 15.127939], [-4.390432, 10.25642, 15.679475], [0.878731, 6.422833, 16.29732], [-4.39356, 8.065767, 16.788363], [0.877976, 4.176384, 17.358524], [2.63471, 5.840824, 17.904277], [-6.150724, 6.410955, 0.305435], [-4.394894, 8.075565, 0.851035], [0.877784, 4.185723, 1.422597], [-4.394592, 5.829164, 1.913411], [0.874888, 1.997756, 2.535918], [-4.393011, 9.182532, 3.083804], [0.880468, 5.30881, 3.622974], [-4.398917, 6.993317, 4.00993], [-6.154602, 7.423811, 13.100088], [-4.401736, 9.23914, 13.100553], [0.865034, 5.274335, 11.992206], [-4.39071, 6.966801, 11.610346], [0.865596, 3.07609, 11.076052], [-4.417779, 10.261751, 10.555316], [-6.148615, 6.461152, 9.896], [-4.404042, 8.077542, 9.412341], [0.869689, 4.198882, 8.831774], [2.632247, 5.843791, 8.330157], [0.878073, 2.032458, 7.694719], [-4.383089, 9.184713, 7.150824], [0.881315, 5.307966, 6.61287], [-4.416277, 7.004992, 6.222761], [0.868623, 3.021906, 5.095505], [2.642784, 4.820647, 5.116341], [-2.638765, 5.255678, 14.202987], [2.634688, 6.943695, 14.592938], [-2.636082, 3.07027, 15.131203], [-0.878155, 4.700877, 15.675607], [-2.636132, 6.422682, 16.29548], [-0.878238, 2.511859, 16.790131], [-2.635458, 4.177594, 17.359794], [-0.878536, 5.841281, 17.903919], [0.878657, 6.412605, 0.305936], [-0.878358, 2.522507, 0.851962], [-2.636143, 4.186316, 1.42375], [2.634208, 5.830427, 1.914124], [0.881357, 7.55155, 2.533184], [-0.880002, 3.631596, 3.087684], [-2.637912, 5.310402, 3.62468], [-0.879425, 1.437421, 4.014331], [0.877772, 7.433599, 13.103482], [-0.878604, 3.685597, 13.094864], [-2.62402, 5.284266, 11.992299], [2.62924, 6.961754, 11.603746], [-2.622895, 3.085007, 11.078708], [-0.880124, 4.716591, 10.514789], [0.874872, 6.453413, 9.891723], [-0.884081, 2.536685, 9.39715], [-2.627888, 4.198742, 8.827017], [-0.876966, 5.836116, 8.317217], [0.884625, 7.562717, 7.678221], [-0.880633, 3.638297, 7.146614], [-2.642616, 5.303427, 6.612978], [-0.857281, 1.442271, 6.228016], [-2.626468, 3.016811, 5.102448], [-0.878584, 4.834378, 5.118887]]}}, {"cell": "Σ5(310) tilt boundary with one Cu", "site": "in place of one Co, 0.0 Å from site 5, 12 neighbours at 2.39–2.98 Å and the next at 3.45", "energy_from_the_grain_eV": -0.077, "dft_version": "0.2.0", "k_mesh": [5, 4, 2], "energy_eV": -494117.86691760866, "stress_GPa": [[-0.0626, 0.0473, -0.0209], [0.0473, 1.0122, 0.0352], [-0.0209, 0.0352, 0.3777]], "total_site_moment_bohr_magnetons": 185.58, "start_made_by": "relaxation in the learned potential PET-OMat", "start_angstrom": {"symbols": ["Co", "Co", "Co", "Co", "Co", "Co", "Co", "Co", "Co", "Co", "Co", "Co", "Co", "Co", "Co", "Co", "Co", "Co", "Co", "Co", "Co", "Co", "Co", "Co", "Co", "Co", "Co", "Co", "Co", "Co", "Co", "Co", "Co", "Cu", "Co", "Co", "Co", "Co", "Co", "Co", "Co", "Co", "Co", "Co", "Co", "Co", "Co", "Co", "Co", "Co", "Co", "Co", "Co", "Co", "Co", "Co", "Co", "Co", "Co", "Co", "Co", "Co", "Co", "Co", "Co", "Co", "Co", "Co", "Co", "Co", "Co", "Co", "Co", "Co", "Co", "Co", "Co", "Co", "Co", "Co", "Co", "Co", "Co", "Co", "Co", "Co", "Co", "Co", "Co", "Co", "Co", "Co", "Co", "Co", "Co", "Co"], "cell": [[3.5138, 5.555806, 0.0], [-7.0276, 5.555806, 0.0], [0.0, 1.111161, 18.178242]], "positions": [[-2.653383, 10.800231, 14.20294], [-0.876194, 6.940095, 14.584583], [-2.625935, 8.624194, 15.131102], [-4.397289, 4.672506, 15.675823], [-6.169143, 6.410747, 16.312157], [-0.876554, 8.06577, 16.790068], [-2.634357, 9.732027, 17.369388], [-4.391755, 5.841231, 17.899745], [-2.630111, 6.411939, 0.316775], [-0.876587, 8.078305, 0.855273], [-2.636405, 9.742156, 1.425271], [-0.877074, 5.831677, 1.921638], [-2.636987, 7.555775, 2.536514], [-0.879452, 9.188679, 3.086345], [-6.149806, 5.315477, 3.626218], [-0.881232, 7.00372, 4.014058], [-2.628297, 7.442244, 13.080134], [-0.877514, 9.24211, 13.09115], [-2.629693, 10.829091, 11.991136], [-0.878608, 6.958276, 11.59938], [-2.631038, 8.640853, 11.05647], [-4.390902, 4.712969, 10.519453], [-2.633952, 6.439638, 9.889574], [-0.877646, 8.084434, 9.395817], [-2.635382, 9.747509, 8.813165], [-4.392514, 5.834365, 8.322203], [-2.635985, 7.563835, 7.691182], [-0.879349, 9.190391, 7.148569], [-6.149359, 5.31533, 6.61101], [-0.879807, 6.998824, 6.224047], [-2.636, 8.58096, 5.120853], [-4.393124, 4.825448, 5.117278], [0.882834, 5.256463, 14.196293], [-4.395128, 6.926007, 14.604456], [0.863835, 3.07453, 15.132021], [-4.398713, 10.240044, 15.680058], [0.878796, 6.417364, 16.295933], [-4.39443, 8.076657, 16.827577], [0.873224, 4.176786, 17.372257], [2.632181, 5.838261, 17.908805], [-6.15557, 6.410278, 0.317474], [-4.393587, 8.07355, 0.853209], [0.878017, 4.185367, 1.432747], [-4.393303, 5.829597, 1.917257], [0.87778, 1.998484, 2.537489], [-4.393658, 9.18984, 3.091039], [0.876077, 5.317474, 3.631292], [-4.392668, 7.002246, 4.012523], [-6.159098, 7.446065, 13.080744], [-4.391562, 9.244252, 13.065665], [0.879564, 5.273887, 11.985238], [-4.393897, 6.967991, 11.586668], [0.876423, 3.085752, 11.055661], [-4.38993, 10.267231, 10.521087], [-6.151057, 6.439957, 9.887417], [-4.391932, 8.08514, 9.396408], [0.878498, 4.191694, 8.813934], [2.634617, 5.833962, 8.320628], [0.878829, 2.008785, 7.690221], [-4.392399, 9.190979, 7.147906], [0.876498, 5.314419, 6.609796], [-4.391759, 6.999627, 6.223126], [0.877143, 3.025212, 5.12098], [2.635236, 4.826076, 5.118196], [-2.622791, 5.24366, 14.208342], [2.634399, 6.93804, 14.587343], [-2.630061, 3.059078, 15.13051], [-0.86876, 4.694475, 15.678094], [-2.61658, 6.416837, 16.312514], [-0.878891, 2.507126, 16.793723], [-2.633728, 4.174992, 17.362707], [-0.87873, 5.837534, 17.910442], [0.877502, 6.410013, 0.309955], [-0.882407, 2.520586, 0.857682], [-2.636625, 4.187762, 1.425139], [2.63174, 5.829758, 1.922531], [0.877034, 7.555057, 2.539071], [-0.879349, 3.632988, 3.087282], [-2.637337, 5.315795, 3.625455], [-0.878228, 1.447756, 4.01417], [0.879385, 7.440493, 13.093207], [-0.879958, 3.689847, 13.090507], [-2.63983, 5.270988, 11.99436], [2.635463, 6.960837, 11.597145], [-2.636122, 3.082154, 11.06175], [-0.881692, 4.712413, 10.521286], [0.878277, 6.440014, 9.885631], [-0.880091, 2.529223, 9.394944], [-2.635898, 4.190579, 8.814277], [-0.879072, 5.833321, 8.321921], [0.877429, 7.564226, 7.688668], [-0.87896, 3.634912, 7.148617], [-2.63751, 5.314169, 6.612248], [-0.878211, 1.443957, 6.224245], [-2.636856, 3.024008, 5.120466], [-0.881993, 4.825432, 5.117853]]}, "relaxed_by_dft_angstrom": {"symbols": ["Co", "Co", "Co", "Co", "Co", "Co", "Co", "Co", "Co", "Co", "Co", "Co", "Co", "Co", "Co", "Co", "Co", "Co", "Co", "Co", "Co", "Co", "Co", "Co", "Co", "Co", "Co", "Co", "Co", "Co", "Co", "Co", "Co", "Cu", "Co", "Co", "Co", "Co", "Co", "Co", "Co", "Co", "Co", "Co", "Co", "Co", "Co", "Co", "Co", "Co", "Co", "Co", "Co", "Co", "Co", "Co", "Co", "Co", "Co", "Co", "Co", "Co", "Co", "Co", "Co", "Co", "Co", "Co", "Co", "Co", "Co", "Co", "Co", "Co", "Co", "Co", "Co", "Co", "Co", "Co", "Co", "Co", "Co", "Co", "Co", "Co", "Co", "Co", "Co", "Co", "Co", "Co", "Co", "Co", "Co", "Co"], "cell": [[3.5138, 5.555806, 0.0], [-7.0276, 5.555806, 0.0], [0.0, 1.111161, 18.178242]], "positions": [[-2.654741, 10.806485, 14.208136], [-0.868822, 6.944147, 14.593724], [-2.621154, 8.627943, 15.123683], [-4.398096, 4.684516, 15.666965], [-6.159262, 6.424221, 16.300113], [-0.875786, 8.073089, 16.798476], [-2.63179, 9.736764, 17.368065], [-4.391698, 5.849054, 17.900265], [-2.627761, 6.417671, 0.31648], [-0.875169, 8.08531, 0.852828], [-2.635448, 9.744808, 1.422151], [-0.877701, 5.8338, 1.922013], [-2.636, 7.556047, 2.537044], [-0.87933, 9.189548, 3.086981], [-6.149684, 5.31523, 3.627068], [-0.881614, 7.004602, 4.01384], [-2.59927, 7.434679, 13.080653], [-0.872252, 9.237316, 13.080878], [-2.632321, 10.819891, 11.993386], [-0.873502, 6.95306, 11.591236], [-2.630513, 8.634107, 11.061324], [-4.389496, 4.709572, 10.528556], [-2.638055, 6.435522, 9.892908], [-0.877603, 8.080925, 9.393911], [-2.635538, 9.740355, 8.816722], [-4.393627, 5.828261, 8.323709], [-2.637957, 7.557721, 7.692749], [-0.881686, 9.186806, 7.147605], [-6.149413, 5.309957, 6.613649], [-0.882812, 6.996788, 6.223878], [-2.636788, 8.579118, 5.123337], [-4.394121, 4.826566, 5.117896], [0.889166, 5.25602, 14.196056], [-4.395651, 6.959961, 14.588066], [0.864395, 3.075241, 15.130725], [-4.395353, 10.237584, 15.679436], [0.881223, 6.421219, 16.295247], [-4.391603, 8.082688, 16.82504], [0.873596, 4.182479, 17.372153], [2.637173, 5.842203, 17.906237], [-6.156459, 6.416043, 0.316503], [-4.391784, 8.078157, 0.854006], [0.878323, 4.188527, 1.428641], [-4.392565, 5.831886, 1.915973], [0.877635, 1.998573, 2.536962], [-4.394843, 9.191538, 3.08962], [0.87727, 5.317831, 3.632162], [-4.392099, 7.00276, 4.012316], [-6.18991, 7.443827, 13.082595], [-4.392543, 9.243215, 13.077111], [0.872003, 5.269209, 11.983196], [-4.39425, 6.967175, 11.610429], [0.870906, 3.077001, 11.057456], [-4.393281, 10.256505, 10.524244], [-6.148363, 6.433153, 9.892723], [-4.393759, 8.07754, 9.40029], [0.878396, 4.184743, 8.813928], [2.63634, 5.827903, 8.323135], [0.879308, 2.002332, 7.691948], [-4.392581, 9.186785, 7.150971], [0.878209, 5.310891, 6.61223], [-4.393017, 6.997244, 6.223803], [0.878215, 3.02437, 5.12157], [2.636446, 4.823243, 5.119886], [-2.626617, 5.251447, 14.212067], [2.629258, 6.945957, 14.595808], [-2.634242, 3.067449, 15.129442], [-0.869508, 4.699624, 15.678279], [-2.627205, 6.42866, 16.298581], [-0.881424, 2.516364, 16.800789], [-2.634402, 4.181885, 17.359792], [-0.881635, 5.842947, 17.90579], [0.876914, 6.414589, 0.308221], [-0.883539, 2.526198, 0.856032], [-2.637116, 4.191643, 1.425096], [2.632723, 5.833603, 1.921466], [0.877778, 7.557259, 2.54025], [-0.877733, 3.634052, 3.088101], [-2.636241, 5.313866, 3.627105], [-0.87788, 1.447173, 4.014513], [0.881979, 7.436426, 13.093506], [-0.885168, 3.690655, 13.085727], [-2.633556, 5.263434, 11.994123], [2.630982, 6.948548, 11.591528], [-2.634482, 3.075919, 11.060692], [-0.882248, 4.705378, 10.514765], [0.878215, 6.432708, 9.88154], [-0.880446, 2.521948, 9.391289], [-2.638036, 4.184657, 8.812704], [-0.881126, 5.829826, 8.321021], [0.876741, 7.559529, 7.68623], [-0.87908, 3.631394, 7.147834], [-2.638251, 5.308203, 6.613332], [-0.877333, 1.440903, 6.224525], [-2.637331, 3.022232, 5.121028], [-0.880544, 4.826615, 5.119449]]}}, {"cell": "clean Σ5(100) twist boundary", "dft_version": "0.2.0", "k_mesh": [4, 4, 2], "energy_eV": -513145.8008726877, "stress_GPa": [[2.1205, -0.0032, 0.052], [-0.0032, 2.1253, -0.1039], [0.052, -0.1039, 0.7762]], "total_site_moment_bohr_magnetons": 195.7, "start_made_by": "relaxation in the learned potential PET-OMat", "start_angstrom": {"symbols": ["Co", "Co", "Co", "Co", "Co", "Co", "Co", "Co", "Co", "Co", "Co", "Co", "Co", "Co", "Co", "Co", "Co", "Co", "Co", "Co", "Co", "Co", "Co", "Co", "Co", "Co", "Co", "Co", "Co", "Co", "Co", "Co", "Co", "Co", "Co", "Co", "Co", "Co", "Co", "Co", "Co", "Co", "Co", "Co", "Co", "Co", "Co", "Co", "Co", "Co", "Co", "Co", "Co", "Co", "Co", "Co", "Co", "Co", "Co", "Co", "Co", "Co", "Co", "Co", "Co", "Co", "Co", "Co", "Co", "Co", "Co", "Co", "Co", "Co", "Co", "Co", "Co", "Co", "Co", "Co", "Co", "Co", "Co", "Co", "Co", "Co", "Co", "Co", "Co", "Co", "Co", "Co", "Co", "Co", "Co", "Co", "Co", "Co", "Co", "Co"], "cell": [[7.453895, -2.484632, 0.0], [2.484632, 7.453895, 0.0], [0.041411, -0.082821, 18.012229]], "positions": [[7.555285, 2.411191, 14.566749], [2.457577, 2.412761, 14.564645], [2.53662, 4.83325, 14.547994], [4.999454, 2.428413, 14.39701], [7.508661, -0.006897, 14.579157], [8.761604, 3.664341, 16.238944], [3.777966, 3.635213, 16.248772], [6.243269, 1.19243, 16.242713], [1.264661, 1.160509, 16.253542], [1.291151, 3.660859, 16.351185], [2.486001, 7.464932, 0.010518], [7.440442, 0.000803, 0.009139], [7.444361, 2.511895, 0.010707], [2.500426, 2.479785, 0.010321], [2.503322, 4.995065, 0.011922], [1.223394, 1.243916, 1.786878], [1.245772, 3.738006, 1.681547], [8.720062, 3.747938, 1.788441], [3.739682, 3.717143, 1.787354], [6.204811, 1.275381, 1.787699], [2.422438, 2.496818, 3.469056], [2.486878, 4.914631, 3.468794], [2.488417, 7.46432, 3.637353], [7.458682, 0.075435, 3.467399], [7.521989, 2.493816, 3.467871], [2.769241, 5.7717, 12.472725], [7.165768, -0.792041, 12.474829], [6.664953, 2.788164, 12.49148], [8.703415, 1.23207, 12.642464], [3.291428, 2.215989, 12.460317], [6.980185, 1.015601, 10.80053], [1.482067, 2.015431, 10.790702], [8.460918, 2.968712, 10.796761], [2.963584, 3.974241, 10.785932], [7.464391, -2.47404, 10.688289], [8.698516, 1.25148, 9.016727], [3.215246, 2.239615, 9.018106], [2.741839, 5.705359, 9.016538], [7.203685, -0.715155, 9.016925], [6.733015, 2.747258, 9.015323], [2.964139, 3.974005, 7.240367], [4.972838, 2.495453, 7.345698], [6.980726, 1.01503, 7.238804], [1.48323, 2.018467, 7.239891], [8.462793, 2.970995, 7.239546], [7.170519, -0.787765, 5.558189], [6.658802, 2.782363, 5.558451], [8.699477, 1.253781, 5.389892], [3.285895, 2.209428, 5.559846], [2.773953, 5.778308, 5.559375], [2.586021, -0.073441, 14.566749], [7.426841, 4.897393, 14.564645], [5.021252, -0.136013, 14.547994], [2.514822, 7.397676, 14.39701], [5.024029, 4.962367, 14.579157], [3.792341, 1.17971, 16.238944], [6.262598, -1.33405, 16.248772], [3.758637, 6.161694, 16.242713], [6.233924, 3.645141, 16.253542], [6.260415, 6.145491, 16.351185], [4.970633, 2.495669, 0.010518], [4.95581, 4.970066, 0.009139], [2.475097, 0.027263, 0.010707], [7.469689, 4.964416, 0.010321], [4.987954, 0.025801, 0.011922], [6.192657, 3.728548, 1.786878], [6.215035, 6.222638, 1.681547], [3.750799, 1.263307, 1.788441], [6.224313, -1.25212, 1.787354], [3.720179, 6.244645, 1.787699], [7.391701, 4.98145, 3.469056], [4.97151, -0.054632, 3.468794], [4.973049, 2.495057, 3.637353], [4.97405, 5.044698, 3.467399], [2.552725, 0.009185, 3.467871], [5.253872, 0.802436, 12.472725], [4.681136, 4.177223, 12.474829], [1.69569, 0.303532, 12.49148], [3.734152, -1.252562, 12.642464], [8.260691, 4.700621, 12.460317], [4.495553, 5.984865, 10.80053], [6.451331, 4.500063, 10.790702], [3.491655, 0.48408, 10.796761], [5.448216, -0.995022, 10.785932], [4.979759, 2.495223, 10.688289], [3.729253, -1.233151, 9.016727], [8.184509, 4.724247, 9.018106], [5.226471, 0.736095, 9.016538], [4.719053, 4.254109, 9.016925], [1.763752, 0.262626, 9.015323], [5.448771, -0.995259, 7.240367], [7.45747, -2.473811, 7.345698], [4.496095, 5.984294, 7.238804], [6.452494, 4.503098, 7.239891], [3.49353, 0.486364, 7.239546], [4.685887, 4.181498, 5.558189], [1.689539, 0.297731, 5.558451], [3.730213, -1.230851, 5.389892], [8.255159, 4.69406, 5.559846], [5.258585, 0.809045, 5.559375]]}, "relaxed_by_dft_angstrom": {"symbols": ["Co", "Co", "Co", "Co", "Co", "Co", "Co", "Co", "Co", "Co", "Co", "Co", "Co", "Co", "Co", "Co", "Co", "Co", "Co", "Co", "Co", "Co", "Co", "Co", "Co", "Co", "Co", "Co", "Co", "Co", "Co", "Co", "Co", "Co", "Co", "Co", "Co", "Co", "Co", "Co", "Co", "Co", "Co", "Co", "Co", "Co", "Co", "Co", "Co", "Co", "Co", "Co", "Co", "Co", "Co", "Co", "Co", "Co", "Co", "Co", "Co", "Co", "Co", "Co", "Co", "Co", "Co", "Co", "Co", "Co", "Co", "Co", "Co", "Co", "Co", "Co", "Co", "Co", "Co", "Co", "Co", "Co", "Co", "Co", "Co", "Co", "Co", "Co", "Co", "Co", "Co", "Co", "Co", "Co", "Co", "Co", "Co", "Co", "Co", "Co"], "cell": [[7.453895, -2.484632, 0.0], [2.484632, 7.453895, 0.0], [0.041411, -0.082821, 18.012229]], "positions": [[7.574829, 2.418711, 14.557733], [2.432145, 2.408647, 14.555177], [2.541164, 4.8124, 14.54188], [4.997622, 2.438359, 14.390403], [7.501468, 0.018266, 14.568661], [8.760157, 3.667073, 16.238679], [3.775393, 3.638, 16.252567], [6.242209, 1.196888, 16.241998], [1.262055, 1.164891, 16.256473], [1.288668, 3.663792, 16.35432], [2.48478, 7.466717, 0.010639], [7.432556, 0.006865, 0.010212], [7.447611, 2.520779, 0.010316], [2.496038, 2.474037, 0.010935], [2.510206, 4.99364, 0.011153], [1.222444, 1.245851, 1.785334], [1.245297, 3.739597, 1.678866], [8.720533, 3.748169, 1.787261], [3.738557, 3.717602, 1.785328], [6.205424, 1.27712, 1.787202], [2.399749, 2.491655, 3.476951], [2.492056, 4.89271, 3.477289], [2.486952, 7.46588, 3.64385], [7.45224, 0.099365, 3.477366], [7.544876, 2.500732, 3.477572], [2.786984, 5.782823, 12.481741], [7.147217, -0.809918, 12.484297], [6.650999, 2.804309, 12.497594], [8.710272, 1.224636, 12.649071], [3.307243, 2.195138, 12.470813], [6.981502, 1.012804, 10.800795], [1.482753, 2.0117, 10.786907], [8.463848, 2.965188, 10.797476], [2.965526, 3.969527, 10.783001], [7.465246, -2.477787, 10.685154], [8.699212, 1.249433, 9.016606], [3.215365, 2.22967, 9.017033], [2.750897, 5.702629, 9.016929], [7.196454, -0.715217, 9.016311], [6.736006, 2.75362, 9.016092], [2.965117, 3.972084, 7.241911], [4.973826, 2.494118, 7.348379], [6.981194, 1.015268, 7.239984], [1.482923, 2.017292, 7.241917], [8.464552, 2.970443, 7.240043], [7.152775, -0.802818, 5.550295], [6.644372, 2.799658, 5.549956], [8.699845, 1.251672, 5.383395], [3.301175, 2.189917, 5.549879], [2.793218, 5.792469, 5.549673], [2.605566, -0.06592, 14.557733], [7.401409, 4.893279, 14.555177], [5.025795, -0.156864, 14.54188], [2.51299, 7.407622, 14.390403], [5.016837, 4.987529, 14.568661], [3.790894, 1.182442, 16.238679], [6.260024, -1.331263, 16.252567], [3.757577, 6.166151, 16.241998], [6.231318, 3.649522, 16.256473], [6.257931, 6.148423, 16.35432], [4.969412, 2.497453, 0.010639], [4.947925, 4.976129, 0.010212], [2.478348, 0.036147, 0.010316], [7.465301, 4.958669, 0.010935], [4.994838, 0.024376, 0.011153], [6.191707, 3.730483, 1.785334], [6.21456, 6.224229, 1.678866], [3.751269, 1.263538, 1.787261], [6.223189, -1.251661, 1.785328], [3.720792, 6.246383, 1.787202], [7.369012, 4.976286, 3.476951], [4.976688, -0.076554, 3.477289], [4.971583, 2.496616, 3.64385], [4.967609, 5.068629, 3.477366], [2.575613, 0.016101, 3.477572], [5.271616, 0.813559, 12.481741], [4.662586, 4.159346, 12.484297], [1.681735, 0.319677, 12.497594], [3.741009, -1.259995, 12.649071], [8.276506, 4.679769, 12.470813], [4.49687, 5.982068, 10.800795], [6.452016, 4.496331, 10.786907], [3.494584, 0.480557, 10.797476], [5.450158, -0.999736, 10.783001], [4.980614, 2.491477, 10.685154], [3.729948, -1.235199, 9.016606], [8.184628, 4.714302, 9.017033], [5.235528, 0.733366, 9.016929], [4.711823, 4.254047, 9.016311], [1.766742, 0.268989, 9.016092], [5.449749, -0.99718, 7.241911], [7.458458, -2.475146, 7.348379], [4.496562, 5.984532, 7.239984], [6.452186, 4.501924, 7.241917], [3.495288, 0.485811, 7.240043], [4.668143, 4.166445, 5.550295], [1.675108, 0.315026, 5.549956], [3.730581, -1.232959, 5.383395], [8.270438, 4.674549, 5.549879], [5.27785, 0.823206, 5.549673]]}}, {"cell": "Σ5(100) twist boundary with one Cu", "site": "in place of one Co, with the grains slid, 12 neighbours at 2.55–2.58 Å and the next at 3.45", "energy_from_the_grain_eV": -0.218, "dft_version": "0.2.0", "k_mesh": [4, 4, 2], "energy_eV": -514645.20470271097, "stress_GPa": [[2.0797, -0.003, 0.044], [-0.003, 2.0854, -0.088], [0.044, -0.088, 0.6257]], "total_site_moment_bohr_magnetons": 193.57, "start_made_by": "relaxation in the learned potential PET-OMat", "start_angstrom": {"symbols": ["Co", "Co", "Co", "Co", "Co", "Co", "Co", "Co", "Co", "Co", "Co", "Co", "Co", "Co", "Co", "Co", "Co", "Co", "Co", "Co", "Co", "Co", "Co", "Co", "Co", "Co", "Co", "Co", "Co", "Co", "Co", "Co", "Co", "Co", "Co", "Co", "Co", "Co", "Co", "Co", "Co", "Co", "Co", "Co", "Co", "Co", "Co", "Co", "Co", "Co", "Co", "Co", "Co", "Co", "Co", "Co", "Co", "Co", "Co", "Co", "Co", "Co", "Co", "Co", "Co", "Co", "Co", "Co", "Co", "Co", "Cu", "Co", "Co", "Co", "Co", "Co", "Co", "Co", "Co", "Co", "Co", "Co", "Co", "Co", "Co", "Co", "Co", "Co", "Co", "Co", "Co", "Co", "Co", "Co", "Co", "Co", "Co", "Co", "Co", "Co"], "cell": [[7.453895, -2.484632, 0.0], [2.484632, 7.453895, 0.0], [0.041411, -0.082821, 18.012229]], "positions": [[7.025525, 2.114999, 14.544432], [1.992481, 2.18251, 14.389785], [2.044833, 4.702235, 14.57554], [4.572333, 2.181748, 14.563937], [6.92176, -0.286943, 14.557525], [8.227915, 3.441112, 16.245733], [3.249621, 3.406682, 16.25791], [5.760784, 0.940595, 16.354467], [0.805524, 0.946191, 16.2444], [0.794657, 3.399454, 16.253225], [1.978267, 7.243465, 0.010896], [6.96143, -0.241498, 0.017267], [6.976961, 2.276601, 0.011876], [1.983185, 2.250887, 0.014523], [1.975974, 4.730845, 0.013436], [0.769999, 1.025436, 1.788364], [0.7558, 3.475987, 1.787634], [8.200602, 3.513445, 1.777629], [3.203973, 3.490509, 1.7881], [5.715613, 1.014894, 1.681108], [1.969097, 2.248374, 3.649999], [1.988715, 4.789538, 3.481386], [2.079274, 7.22557, 3.486793], [6.882348, -0.207261, 3.481254], [6.977692, 2.172394, 3.486353], [3.257184, 5.964503, 12.655629], [7.746536, -0.537519, 12.474703], [7.231849, 3.052589, 12.483112], [9.165178, 1.435563, 12.485539], [3.702107, 2.513793, 12.503684], [7.440871, 1.237033, 10.791435], [2.000663, 2.240873, 10.690623], [8.974228, 3.246533, 10.804928], [3.475217, 4.244127, 10.792401], [7.966851, -2.254424, 10.796664], [9.193954, 1.516449, 9.024763], [3.753599, 2.488323, 9.0219], [3.24453, 5.967835, 9.022742], [7.683092, -0.495823, 9.025733], [7.219611, 2.978665, 9.022051], [3.479114, 4.248019, 7.244812], [5.485104, 2.717135, 7.251629], [7.443624, 1.242974, 7.244648], [1.993051, 2.243498, 7.354925], [8.975997, 3.248118, 7.249724], [7.743901, -0.53176, 5.553784], [7.242777, 3.043372, 5.563602], [9.173755, 1.444092, 5.556335], [3.69443, 2.499609, 5.555204], [3.255106, 5.990337, 5.391476], [2.057913, -0.369172, 14.544571], [6.962153, 4.667209, 14.391015], [4.530356, -0.266677, 14.57536], [2.088475, 7.150319, 14.563402], [4.436892, 4.683484, 14.557269], [3.257336, 0.954328, 16.244316], [5.732272, -1.561565, 16.259856], [3.276284, 5.910107, 16.354245], [5.776928, 3.429691, 16.24616], [5.76288, 5.881897, 16.255242], [4.461529, 2.278092, 0.016236], [4.4753, 4.732031, 0.011816], [2.011894, -0.206927, 0.017682], [6.952685, 4.735582, 0.016745], [4.464802, -0.237244, 0.00822], [5.727226, 3.501855, 1.77713], [5.716628, 5.971804, 1.777147], [3.22356, 1.039788, 1.78864], [5.70038, -1.470216, 1.777902], [3.230824, 5.984492, 1.681385], [6.9372, 4.732761, 3.68457], [4.479961, -0.159815, 3.490689], [4.543856, 2.261738, 3.477871], [4.375916, 4.76649, 3.48986], [2.014372, -0.292299, 3.478434], [5.74177, 0.994825, 12.65568], [5.262123, 4.429545, 12.475314], [2.260176, 0.567629, 12.48212], [4.193421, -1.049216, 12.486665], [8.671271, 5.000722, 12.504375], [4.955435, 6.204873, 10.792254], [6.969946, 4.725639, 10.691033], [4.004087, 0.760536, 10.804019], [5.958283, -0.72422, 10.793273], [5.483631, 2.713937, 10.797893], [4.225699, -0.969864, 9.021387], [8.720929, 4.971834, 9.018706], [5.729018, 0.998669, 9.022716], [5.200163, 4.474539, 9.022344], [2.251699, 0.492354, 9.025255], [5.96035, -0.715453, 7.24946], [7.966096, -2.247176, 7.247496], [4.95339, 6.208752, 7.248571], [6.962183, 4.728127, 7.346027], [4.001553, 0.759983, 7.244484], [5.240336, 4.421015, 5.5628], [2.255261, 0.576466, 5.555085], [4.188936, -1.020939, 5.566545], [8.682593, 5.001593, 5.564942], [5.741488, 1.022114, 5.391368]]}, "relaxed_by_dft_angstrom": {"symbols": ["Co", "Co", "Co", "Co", "Co", "Co", "Co", "Co", "Co", "Co", "Co", "Co", "Co", "Co", "Co", "Co", "Co", "Co", "Co", "Co", "Co", "Co", "Co", "Co", "Co", "Co", "Co", "Co", "Co", "Co", "Co", "Co", "Co", "Co", "Co", "Co", "Co", "Co", "Co", "Co", "Co", "Co", "Co", "Co", "Co", "Co", "Co", "Co", "Co", "Co", "Co", "Co", "Co", "Co", "Co", "Co", "Co", "Co", "Co", "Co", "Co", "Co", "Co", "Co", "Co", "Co", "Co", "Co", "Co", "Co", "Cu", "Co", "Co", "Co", "Co", "Co", "Co", "Co", "Co", "Co", "Co", "Co", "Co", "Co", "Co", "Co", "Co", "Co", "Co", "Co", "Co", "Co", "Co", "Co", "Co", "Co", "Co", "Co", "Co", "Co"], "cell": [[7.453895, -2.484632, 0.0], [2.484632, 7.453895, 0.0], [0.041411, -0.082821, 18.012229]], "positions": [[7.011507, 2.096313, 14.549058], [2.014918, 2.194248, 14.389256], [2.032311, 4.747567, 14.571432], [4.591478, 2.185363, 14.562516], [6.909529, -0.312312, 14.560555], [8.230257, 3.446635, 16.248744], [3.251993, 3.412975, 16.256199], [5.76003, 0.942459, 16.354413], [0.807319, 0.946026, 16.244429], [0.794356, 3.403585, 16.25423], [1.985639, 7.252447, 0.010277], [6.966164, -0.244236, 0.01232], [6.979665, 2.267234, 0.011642], [1.98877, 2.262085, 0.017602], [1.967601, 4.741331, 0.011467], [0.766503, 1.03055, 1.786479], [0.759659, 3.484719, 1.787683], [8.202214, 3.522224, 1.780086], [3.212579, 3.492559, 1.789732], [5.715727, 1.018851, 1.682102], [1.990053, 2.255087, 3.646642], [1.988736, 4.831567, 3.479004], [2.076835, 7.241083, 3.489977], [6.873742, -0.222575, 3.473956], [6.966132, 2.174682, 3.485254], [3.24514, 5.947657, 12.655464], [7.777661, -0.543642, 12.474777], [7.260375, 3.043447, 12.481655], [9.140249, 1.425955, 12.487933], [3.674185, 2.543821, 12.497322], [7.44077, 1.230955, 10.790159], [1.998844, 2.238436, 10.693904], [8.97082, 3.243599, 10.802903], [3.471745, 4.242228, 10.794845], [7.968479, -2.256629, 10.799194], [9.186316, 1.512222, 9.023258], [3.751882, 2.499881, 9.02258], [3.235416, 5.964322, 9.021447], [7.691487, -0.508525, 9.024101], [7.22394, 2.964242, 9.0215], [3.472123, 4.24677, 7.24604], [5.481338, 2.714872, 7.254428], [7.440804, 1.232355, 7.247457], [1.992031, 2.240227, 7.348859], [8.972966, 3.241499, 7.253126], [7.770248, -0.552673, 5.548154], [7.261484, 3.041156, 5.574755], [9.142218, 1.432936, 5.551171], [3.668, 2.542637, 5.554712], [3.237465, 5.974189, 5.390906], [2.043995, -0.388946, 14.548733], [6.984182, 4.678809, 14.392211], [4.518241, -0.222539, 14.571562], [2.106033, 7.15304, 14.562718], [4.425597, 4.658487, 14.560749], [3.261512, 0.958254, 16.245831], [5.732797, -1.556544, 16.25919], [3.275354, 5.91151, 16.354387], [5.780299, 3.431263, 16.247441], [5.763918, 5.884418, 16.257232], [4.466931, 2.283928, 0.012171], [4.477929, 4.72547, 0.010864], [2.010995, -0.214164, 0.013272], [6.957871, 4.746729, 0.011009], [4.452653, -0.224215, 0.009662], [5.734918, 3.50452, 1.778596], [5.718391, 5.970438, 1.779409], [3.22162, 1.038722, 1.788502], [5.698354, -1.46556, 1.780741], [3.231288, 5.987974, 1.682033], [6.962294, 4.740575, 3.66623], [4.463633, -0.138358, 3.49258], [4.562381, 2.262463, 3.476767], [4.391121, 4.737918, 3.486956], [1.987771, -0.31126, 3.472177], [5.729861, 0.978203, 12.65551], [5.293562, 4.423736, 12.474719], [2.289231, 0.558185, 12.481578], [4.168961, -1.059146, 12.487901], [8.64277, 5.030481, 12.497438], [4.955736, 6.200174, 10.789065], [6.96816, 4.723136, 10.691863], [4.001168, 0.758911, 10.803876], [5.956314, -0.726647, 10.793767], [5.48393, 2.712286, 10.798149], [4.217996, -0.970513, 9.020721], [8.723211, 4.983433, 9.020138], [5.719915, 0.99497, 9.021498], [5.204978, 4.461651, 9.021877], [2.255655, 0.481496, 9.023622], [5.960563, -0.719905, 7.250934], [7.970145, -2.251636, 7.249369], [4.953625, 6.205255, 7.252022], [6.961489, 4.724422, 7.355393], [4.000733, 0.760973, 7.248198], [5.276856, 4.423682, 5.570813], [2.299498, 0.565248, 5.552388], [4.180935, -1.042367, 5.574725], [8.647089, 5.019311, 5.578002], [5.721986, 1.005043, 5.390898]]}}, {"cell": "Σ5(100) twist boundary with one Cu", "site": "in place of one Co, 0.1 Å from site 6, with like sites only 2.45 Å apart, 12 neighbours at 2.44–2.56 Å and the next at 3.46", "energy_from_the_grain_eV": -0.023, "dft_version": "0.2.0", "k_mesh": [4, 4, 2], "energy_eV": -514645.0093297777, "stress_GPa": [[2.1141, 0.0104, -0.028], [0.0104, 2.0753, -0.1191], [-0.028, -0.1191, 0.5295]], "total_site_moment_bohr_magnetons": 193.76, "start_made_by": "relaxation in the learned potential PET-OMat", "start_angstrom": {"symbols": ["Co", "Co", "Co", "Co", "Co", "Co", "Co", "Co", "Co", "Co", "Co", "Co", "Co", "Co", "Co", "Co", "Co", "Co", "Co", "Co", "Co", "Co", "Co", "Co", "Co", "Co", "Co", "Co", "Co", "Co", "Co", "Co", "Co", "Co", "Co", "Co", "Co", "Co", "Co", "Co", "Co", "Co", "Co", "Co", "Co", "Co", "Co", "Co", "Co", "Co", "Co", "Co", "Co", "Co", "Co", "Co", "Co", "Co", "Co", "Co", "Co", "Co", "Co", "Co", "Co", "Co", "Co", "Co", "Co", "Cu", "Co", "Co", "Co", "Co", "Co", "Co", "Co", "Co", "Co", "Co", "Co", "Co", "Co", "Co", "Co", "Co", "Co", "Co", "Co", "Co", "Co", "Co", "Co", "Co", "Co", "Co", "Co", "Co", "Co", "Co"], "cell": [[7.453895, -2.484632, 0.0], [2.484632, 7.453895, 0.0], [0.041411, -0.082821, 18.012229]], "positions": [[7.508397, 2.412623, 14.574637], [2.363674, 2.405765, 14.5323], [2.460089, 4.832551, 14.562459], [4.961179, 2.456422, 14.390926], [7.416671, 0.036915, 14.556506], [8.684363, 3.679524, 16.237988], [3.703558, 3.641029, 16.236247], [6.170281, 1.205923, 16.259066], [1.190856, 1.180525, 16.253481], [1.217591, 3.662033, 16.356913], [2.397142, 7.493488, -0.006035], [7.358405, 0.014563, 0.013699], [7.375161, 2.529205, 0.017241], [2.426319, 2.482247, 0.011773], [2.422473, 4.985012, -0.004511], [1.15409, 1.278604, 1.789611], [1.176031, 3.733556, 1.686544], [8.622127, 3.761342, 1.795633], [3.658717, 3.704379, 1.810328], [6.131247, 1.283823, 1.775667], [2.327902, 2.480258, 3.510768], [2.395482, 4.901545, 3.485614], [2.443667, 7.490915, 3.667517], [7.362876, 0.115349, 3.49577], [7.466082, 2.493949, 3.459476], [2.877666, 5.777553, 12.511025], [7.238925, -0.81561, 12.467682], [6.718167, 2.802282, 12.484871], [8.754858, 1.235671, 12.651469], [3.36982, 2.194101, 12.483364], [7.05382, 1.011139, 10.793631], [1.558059, 2.014147, 10.78233], [8.540847, 2.966778, 10.809062], [3.039218, 3.970151, 10.801683], [7.536173, -2.490439, 10.691629], [8.775416, 1.25369, 9.023394], [3.290093, 2.231181, 9.023781], [2.823778, 5.697245, 9.023071], [7.268764, -0.721082, 9.022686], [6.810204, 2.754092, 9.022851], [3.040145, 3.973125, 7.23509], [5.046683, 2.481787, 7.353855], [7.052704, 1.016334, 7.259769], [1.55976, 2.022739, 7.259254], [8.542222, 2.973137, 7.240302], [7.249887, -0.802002, 5.575512], [6.714321, 2.801004, 5.568816], [8.744633, 1.267937, 5.389451], [3.367436, 2.189582, 5.546587], [2.890685, 5.786662, 5.535102], [2.534211, -0.071652, 14.578824], [7.330541, 4.889283, 14.531367], [4.941222, -0.135907, 14.558312], [2.473623, 7.421662, 14.3948], [4.930783, 5.00746, 14.56073], [3.718155, 1.19204, 16.241762], [6.188296, -1.323907, 16.238729], [3.686489, 6.174574, 16.267701], [6.159832, 3.661217, 16.258001], [6.189906, 6.144072, 16.354289], [4.894823, 2.505884, 0.014989], [4.88438, 4.96364, -0.004914], [2.423537, 0.057672, -0.006081], [7.395646, 4.966515, 0.01247], [4.92386, 0.02706, 0.015007], [6.113619, 3.746545, 1.789754], [6.156575, 6.219601, 1.685855], [3.675427, 1.2746, 1.790319], [6.150346, -1.249006, 1.805507], [3.64219, 6.251644, 1.763203], [7.290725, 4.970858, 3.510333], [4.895453, -0.054705, 3.469741], [4.929938, 2.511193, 3.647633], [4.871576, 5.08258, 3.515413], [2.512766, 0.012126, 3.481346], [5.361307, 0.808183, 12.509179], [4.755926, 4.154453, 12.468802], [1.749213, 0.318728, 12.486651], [3.784113, -1.248573, 12.650431], [8.339163, 4.678399, 12.483571], [4.568803, 5.980579, 10.793003], [6.527756, 4.498544, 10.782531], [3.570427, 0.482429, 10.808307], [5.523109, -0.999362, 10.801193], [5.050891, 2.479098, 10.691325], [3.806977, -1.231522, 9.023537], [8.259944, 4.715085, 9.023999], [5.308855, 0.728113, 9.023635], [4.784273, 4.247579, 9.022763], [1.840331, 0.269969, 9.022063], [5.526035, -0.995653, 7.235484], [7.530038, -2.486672, 7.352887], [4.571239, 5.983117, 7.261688], [6.531761, 4.504778, 7.260071], [3.573758, 0.489256, 7.242782], [4.767151, 4.162274, 5.580655], [1.744795, 0.316245, 5.579566], [3.778227, -1.219002, 5.398438], [8.337756, 4.673935, 5.545826], [5.369775, 0.817953, 5.531678]]}, "relaxed_by_dft_angstrom": {"symbols": ["Co", "Co", "Co", "Co", "Co", "Co", "Co", "Co", "Co", "Co", "Co", "Co", "Co", "Co", "Co", "Co", "Co", "Co", "Co", "Co", "Co", "Co", "Co", "Co", "Co", "Co", "Co", "Co", "Co", "Co", "Co", "Co", "Co", "Co", "Co", "Co", "Co", "Co", "Co", "Co", "Co", "Co", "Co", "Co", "Co", "Co", "Co", "Co", "Co", "Co", "Co", "Co", "Co", "Co", "Co", "Co", "Co", "Co", "Co", "Co", "Co", "Co", "Co", "Co", "Co", "Co", "Co", "Co", "Co", "Cu", "Co", "Co", "Co", "Co", "Co", "Co", "Co", "Co", "Co", "Co", "Co", "Co", "Co", "Co", "Co", "Co", "Co", "Co", "Co", "Co", "Co", "Co", "Co", "Co", "Co", "Co", "Co", "Co", "Co", "Co"], "cell": [[7.453895, -2.484632, 0.0], [2.484632, 7.453895, 0.0], [0.041411, -0.082821, 18.012229]], "positions": [[7.510342, 2.412525, 14.576995], [2.377864, 2.407913, 14.538605], [2.46321, 4.844887, 14.564987], [4.974183, 2.44278, 14.390414], [7.42031, 0.030471, 14.561641], [8.688436, 3.678317, 16.240582], [3.708659, 3.637638, 16.231779], [6.179384, 1.204769, 16.264918], [1.199654, 1.183133, 16.254068], [1.227729, 3.663073, 16.354991], [2.409185, 7.491658, -0.004473], [7.366737, 0.016313, 0.009196], [7.380812, 2.529353, 0.014225], [2.431772, 2.483603, 0.006325], [2.43034, 4.987549, 0.003901], [1.161449, 1.273282, 1.789131], [1.185643, 3.734318, 1.687993], [8.633641, 3.759991, 1.793977], [3.667673, 3.709814, 1.809801], [6.138359, 1.283827, 1.768374], [2.33831, 2.480901, 3.510029], [2.404929, 4.912577, 3.471101], [2.455223, 7.492886, 3.663144], [7.366127, 0.118425, 3.494146], [7.4683, 2.495434, 3.458942], [2.870001, 5.775633, 12.506269], [7.237868, -0.810814, 12.468061], [6.715598, 2.803357, 12.489211], [8.733723, 1.234085, 12.654424], [3.359096, 2.20097, 12.477981], [7.046414, 1.012537, 10.788622], [1.550971, 2.014109, 10.782606], [8.532749, 2.969498, 10.809552], [3.031128, 3.971235, 10.804219], [7.529283, -2.487704, 10.692899], [8.76823, 1.254529, 9.023102], [3.287329, 2.232808, 9.024475], [2.815235, 5.697518, 9.023218], [7.264309, -0.726097, 9.022026], [6.804226, 2.752608, 9.021607], [3.031282, 3.975101, 7.234418], [5.040346, 2.482063, 7.352924], [7.045808, 1.01611, 7.262581], [1.553077, 2.020622, 7.263543], [8.534201, 2.975305, 7.239144], [7.251688, -0.796529, 5.577335], [6.714063, 2.797644, 5.568036], [8.726438, 1.259547, 5.390864], [3.353975, 2.197959, 5.556098], [2.885335, 5.781593, 5.528421], [2.536086, -0.072331, 14.581574], [7.346848, 4.889473, 14.539023], [4.946143, -0.128362, 14.559108], [2.48722, 7.41128, 14.395168], [4.934967, 5.000333, 14.564697], [3.724414, 1.190827, 16.240917], [6.19511, -1.324794, 16.237606], [3.696247, 6.17309, 16.274041], [6.167021, 3.66301, 16.259845], [6.201836, 6.143723, 16.350486], [4.900825, 2.504971, 0.011859], [4.890675, 4.964729, -0.00437], [2.42602, 0.048683, 0.001475], [7.403188, 4.972026, 0.007298], [4.92588, 0.024171, 0.015501], [6.126365, 3.745961, 1.783646], [6.156448, 6.220175, 1.688115], [3.683293, 1.278257, 1.792341], [6.161898, -1.249786, 1.809995], [3.648385, 6.253006, 1.765203], [7.310793, 4.971156, 3.503042], [4.901688, -0.047467, 3.464613], [4.943704, 2.508964, 3.649423], [4.881376, 5.067192, 3.509985], [2.504665, 0.013316, 3.476805], [5.354162, 0.806482, 12.503205], [4.752123, 4.158208, 12.469275], [1.746105, 0.318104, 12.490436], [3.763841, -1.251293, 12.65354], [8.32895, 4.686893, 12.47774], [4.560421, 5.981204, 10.788862], [6.5198, 4.498805, 10.782649], [3.562389, 0.483719, 10.808643], [5.516212, -0.998287, 10.803918], [5.044549, 2.480911, 10.692577], [3.799345, -1.231304, 9.023228], [8.255638, 4.717599, 9.024049], [5.301695, 0.726681, 9.0238], [4.778737, 4.243154, 9.022893], [1.834095, 0.267776, 9.022132], [5.518991, -0.99611, 7.232466], [7.52487, -2.486066, 7.349808], [4.561567, 5.981984, 7.265819], [6.522641, 4.503351, 7.261584], [3.566739, 0.488607, 7.242434], [4.764503, 4.164093, 5.583102], [1.743961, 0.311427, 5.583099], [3.756429, -1.227966, 5.393495], [8.323562, 4.684918, 5.553793], [5.361142, 0.812118, 5.534667]]}}], "run_times": ["r²SCAN equation of state in the DFT code (1 atoms): 20 s on 16 vCPUs (Intel Xeon).", "vibrations with the learned potential PET-OMat (108 atoms): 93 s on 16 vCPUs (AMD EPYC).", "search for sites, and vibrations, with the learned potential PET-OMat, 4 runs (88 to 108 atoms): 88 to 248 s each on 16 vCPUs (AMD EPYC).", "r²SCAN relaxation, 2 runs (108 atoms): 507 to 791 s each on 16 vCPUs (AMD EPYC).", "search for the boundary's structure with the learned potential PET-OMat, 3 runs (88 to 100 atoms): 51 to 63 s each on 16 vCPUs (AMD EPYC).", "r²SCAN relaxation, 11 runs (88 to 100 atoms): 666 to 4,931 s each on 60 vCPUs (AMD EPYC, Intel Xeon)."]}